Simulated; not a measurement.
{"material": "Ir in Ag at 550 K", "family": "solutes at the grain boundaries of a chip's metals", "design": {"metal": "Ag", "solute": "Ir", "kelvin": 550}, "subject": "A solute's segregation to high-angle grain boundaries of a metal", "method": "The DFT code: r²SCAN with PAW at 420 eV and Gaussian smearing of 0.2 eV, extrapolated to none, with spin where the host is Ni, and a starting spin on solutes that may keep one. One solute lies in a cube of 108 atoms, or at one of three high-angle boundaries in a periodic bicrystal of 88 to 100. The learned potential PET-OMat (or PET-MAD, for O and F in Ni) picks up to four sites at each, and DFT relaxes them. The boundaries' widths, the harmonic vibrations and the thermal expansion come from such a potential. White and Coghlan's isotherm combines the sites. Each energy is corrected, from DFT's stress, for the strain that the cell would release if the grain could swell or the boundary widen. The boundary's stiffness is the potential's.", "check_against_measurements": {"summary": "Fourteen pairs, eleven in Cu or Ni and one each in Al, Pt and Nb, were compared with tracer diffusion, Auger spectra, microanalysis and boundary energies (among them Divinski and co-workers' on Ag, Bi, Ge and Ni in Cu), whose methods can differ by 0.3 eV, and by 0.9 for Fe in Cu. The change between two solutes, which was tested only in Cu and Ni, was 0.28 eV off, against 0.46 for predicting no change (in Cu alone, 0.27 against 0.34), with 17 of 18 large changes in the right direction, and our values were on average 0.2 eV too strong, and up to 0.5, or 0.7 for Co in Nb, a metal that isn't offered because one of our boundaries in it is unsound. The measured values were about 0.6 of ours, so the error grows with the strength, and none stronger than −1.1 eV was checked outside Fe. In Fe, which isn't offered, ten pairs did worse than predicting no change (0.55 against 0.35). Six more pairs, whose measurements are probably only bounds, came out 0.2 to 0.7 eV stronger than those, and nothing checks a solute in Ag, the deepest site or the added volume. The clean boundaries' energies, which the reports print, failed a check against hot metals (0.92 J/m² in Cu, against 0.63).", "properties": {"free energy of segregation to the boundaries": {"bar": "missed, with an error in a change of 0.28 eV on the fourteen pairs that we picked after seeing the measurements and before calculating, which is just at the bar and beats the 0.46 of predicting no change, and of 0.47 eV, with 12 of 18 large changes in the right direction, under the rules as first written, where predicting no change gives 0.39", "least_change_taken_as_resolved": "0.55 eV"}}, "failed": {"a clean boundary's energy": "an error in a change of 0.60 in the logarithm, against a bar of 0.30 and 0.50 for predicting no change"}}, "limits": "Three ordered boundaries stand for a polycrystal's. The sites fill independently, so solutes neither attract nor repel one another, beyond their own images 7 to 10 Å away. Whether the solute would dissolve or precipitate isn't tested. A site is set aside if the boundary rebuilds around it and stays so without the solute. In the small cell one grain can slide about 1 Å towards a solute. Such sites are kept, and their number is rough. A solute with no preference comes out near −0.05 eV, since the sites that are counted can make several monolayers. A solute with spin starts from one state in each cell, and no lower one is sought. In test cells of non-magnetic metals, of which only Cu's had a grain boundary, other starts lowered none by more than 0.13 eV, except Co in Au (0.7 eV).", "values": [{"property": "volume that one dissolved atom adds", "value": -4.497, "unit": "Å³"}, {"property": "free energy of segregation to the boundaries", "value": 0.001, "unit": "eV"}, {"property": "segregation energy at the deepest site that was calculated", "value": -0.012, "unit": "eV"}], "free_energy_of_segregation_eV_by_kelvin": {"400": 0.001, "500": 0.002, "600": 0.001, "700": -0.002, "800": -0.007, "900": -0.016}, "report": "Ag is fcc here, with a = 4.105 Å and a bulk modulus of 102 GPa.\nIn the grain, Ir (in place of one Ag, 12 neighbours at 2.86 Å and the next at 4.12) changes the volume by -4.50 Å³, or -26% of one Ag atom's. The learned potential PET-OMat relaxed that cell, and r²SCAN's forces on it were too small to ask for a further step.\nThe energy to move one Ir from the grain to each site, without vibrations, so that a negative one attracts it. The learned potential PET-OMat picked and first relaxed these sites, and r²SCAN in the DFT code relaxed them further wherever its forces asked for that. A site's number names a place in that clean boundary, and is the same for every solute in this metal. Its count can take in other sites that are nearly alike.\n  Σ5(210) tilt, clean 0.58 J/m² at 0 K:\n    +0.00 eV, counted as 10.6 sites/nm² (in place of one Ag, 0.0 Å from site 6, 12 neighbours at 2.74–2.94 Å and the next at 4.07)\n    +0.09 eV, counted as 10.6 sites/nm² (in place of one Ag, 0.0 Å from site 4, 12 neighbours at 2.76–2.99 Å and the next at 4.03)\n    +0.22 eV, counted as 5.3 sites/nm² (interstitial, 11 neighbours at 2.61–3.30 Å and the next at 4.13)\n  Σ9(221) tilt, clean 0.45 J/m² at 0 K:\n    -0.01 eV, counted as 11.9 sites/nm² (in place of one Ag, 0.0 Å from site 8, with like sites only 2.90 Å apart, 12 neighbours at 2.79–2.88 Å and the next at 4.06)\n    +0.09 eV, counted as 4.0 sites/nm² (in place of one Ag, 0.0 Å from site 10, with like sites only 2.90 Å apart, 12 neighbours at 2.82–2.89 Å and the next at 4.08)\n    +0.11 eV, counted as 7.9 sites/nm² (in place of one Ag, 0.1 Å from site 4, with like sites only 2.90 Å apart, 11 neighbours at 2.82–2.88 Å and the next at 3.74)\n  Σ5(100) twist, clean 0.47 J/m² at 0 K:\n    -0.01 eV, counted as 4.7 sites/nm² (in place of one Ag, 0.0 Å from site 4, 12 neighbours at 2.83–2.88 Å and the next at 4.07)\n    -0.01 eV, counted as 19.0 sites/nm² (in place of one Ag, 0.0 Å from site 3, with like sites only 2.85 Å apart, 12 neighbours at 2.81–2.97 Å and the next at 4.08)\n    +0.16 eV, counted as 19.0 sites/nm² (in place of one Ag, 0.1 Å from site 1, with like sites only 2.71 Å apart, 10 neighbours at 2.67–2.94 Å and the next at 3.86)\n    +0.58 eV, counted as 4.7 sites/nm² (interstitial, with the grains slid, 11 neighbours at 2.62–3.21 Å and the next at 3.95)\nTo the three boundaries together, at 550 K and a quarter of a monolayer, the free energy of segregation is +0.00 eV. It would be -0.02 without the vibrations and thermal expansion, which are the learned potential's, on the structures that it relaxed.", "cells": [{"cell": "clean grain", "dft_version": "0.2.0", "k_mesh": [6, 6, 6], "energy_eV": -821225.5032094361, "stress_GPa": [[0.0319, -0.0, 0.0], [-0.0, 0.0319, -0.0], [0.0, -0.0, 0.0319]], "total_site_moment_bohr_magnetons": 0.0, "start_made_by": "the ideal lattice", "start_angstrom": {"symbols": ["Ag", "Ag", "Ag", "Ag", "Ag", "Ag", "Ag", "Ag", "Ag", "Ag", "Ag", "Ag", "Ag", "Ag", "Ag", "Ag", "Ag", "Ag", "Ag", "Ag", "Ag", "Ag", "Ag", "Ag", "Ag", "Ag", "Ag", "Ag", "Ag", "Ag", "Ag", "Ag", "Ag", "Ag", "Ag", "Ag", "Ag", "Ag", "Ag", "Ag", "Ag", "Ag", "Ag", "Ag", "Ag", "Ag", "Ag", "Ag", "Ag", "Ag", "Ag", "Ag", "Ag", "Ag", "Ag", "Ag", "Ag", "Ag", "Ag", "Ag", "Ag", "Ag", "Ag", "Ag", "Ag", "Ag", "Ag", "Ag", "Ag", "Ag", "Ag", "Ag", "Ag", "Ag", "Ag", "Ag", "Ag", "Ag", "Ag", "Ag", "Ag", "Ag", "Ag", "Ag", "Ag", "Ag", "Ag", "Ag", "Ag", "Ag", "Ag", "Ag", "Ag", "Ag", "Ag", "Ag", "Ag", "Ag", "Ag", "Ag", "Ag", "Ag", "Ag", "Ag", "Ag", "Ag", "Ag", "Ag"], "cell": [[12.3144, 0.0, 0.0], [0.0, 12.3144, 0.0], [0.0, 0.0, 12.3144]], "positions": [[0.0, 0.0, 0.0], [0.0, 2.0524, 2.0524], [2.0524, 0.0, 2.0524], [2.0524, 2.0524, 0.0], [0.0, 0.0, 4.1048], [0.0, 2.0524, 6.1572], [2.0524, 0.0, 6.1572], [2.0524, 2.0524, 4.1048], [0.0, 0.0, 8.2096], [0.0, 2.0524, 10.262], [2.0524, 0.0, 10.262], [2.0524, 2.0524, 8.2096], [0.0, 4.1048, 0.0], [0.0, 6.1572, 2.0524], [2.0524, 4.1048, 2.0524], [2.0524, 6.1572, 0.0], [0.0, 4.1048, 4.1048], [0.0, 6.1572, 6.1572], [2.0524, 4.1048, 6.1572], [2.0524, 6.1572, 4.1048], [0.0, 4.1048, 8.2096], [0.0, 6.1572, 10.262], [2.0524, 4.1048, 10.262], [2.0524, 6.1572, 8.2096], [0.0, 8.2096, 0.0], [0.0, 10.262, 2.0524], [2.0524, 8.2096, 2.0524], [2.0524, 10.262, 0.0], [0.0, 8.2096, 4.1048], [0.0, 10.262, 6.1572], [2.0524, 8.2096, 6.1572], [2.0524, 10.262, 4.1048], [0.0, 8.2096, 8.2096], [0.0, 10.262, 10.262], [2.0524, 8.2096, 10.262], [2.0524, 10.262, 8.2096], [4.1048, 0.0, 0.0], [4.1048, 2.0524, 2.0524], [6.1572, 0.0, 2.0524], [6.1572, 2.0524, 0.0], [4.1048, 0.0, 4.1048], [4.1048, 2.0524, 6.1572], [6.1572, 0.0, 6.1572], [6.1572, 2.0524, 4.1048], [4.1048, 0.0, 8.2096], [4.1048, 2.0524, 10.262], [6.1572, 0.0, 10.262], [6.1572, 2.0524, 8.2096], [4.1048, 4.1048, 0.0], [4.1048, 6.1572, 2.0524], [6.1572, 4.1048, 2.0524], [6.1572, 6.1572, 0.0], [4.1048, 4.1048, 4.1048], [4.1048, 6.1572, 6.1572], [6.1572, 4.1048, 6.1572], [6.1572, 6.1572, 4.1048], [4.1048, 4.1048, 8.2096], [4.1048, 6.1572, 10.262], [6.1572, 4.1048, 10.262], [6.1572, 6.1572, 8.2096], [4.1048, 8.2096, 0.0], [4.1048, 10.262, 2.0524], [6.1572, 8.2096, 2.0524], [6.1572, 10.262, 0.0], [4.1048, 8.2096, 4.1048], [4.1048, 10.262, 6.1572], [6.1572, 8.2096, 6.1572], [6.1572, 10.262, 4.1048], [4.1048, 8.2096, 8.2096], [4.1048, 10.262, 10.262], [6.1572, 8.2096, 10.262], [6.1572, 10.262, 8.2096], [8.2096, 0.0, 0.0], [8.2096, 2.0524, 2.0524], [10.262, 0.0, 2.0524], [10.262, 2.0524, 0.0], [8.2096, 0.0, 4.1048], [8.2096, 2.0524, 6.1572], [10.262, 0.0, 6.1572], [10.262, 2.0524, 4.1048], [8.2096, 0.0, 8.2096], [8.2096, 2.0524, 10.262], [10.262, 0.0, 10.262], [10.262, 2.0524, 8.2096], [8.2096, 4.1048, 0.0], [8.2096, 6.1572, 2.0524], [10.262, 4.1048, 2.0524], [10.262, 6.1572, 0.0], [8.2096, 4.1048, 4.1048], [8.2096, 6.1572, 6.1572], [10.262, 4.1048, 6.1572], [10.262, 6.1572, 4.1048], [8.2096, 4.1048, 8.2096], [8.2096, 6.1572, 10.262], [10.262, 4.1048, 10.262], [10.262, 6.1572, 8.2096], [8.2096, 8.2096, 0.0], [8.2096, 10.262, 2.0524], [10.262, 8.2096, 2.0524], [10.262, 10.262, 0.0], [8.2096, 8.2096, 4.1048], [8.2096, 10.262, 6.1572], [10.262, 8.2096, 6.1572], [10.262, 10.262, 4.1048], [8.2096, 8.2096, 8.2096], [8.2096, 10.262, 10.262], [10.262, 8.2096, 10.262], [10.262, 10.262, 8.2096]]}, "relaxed_by_dft_angstrom": {"symbols": ["Ag", "Ag", "Ag", "Ag", "Ag", "Ag", "Ag", "Ag", "Ag", "Ag", "Ag", "Ag", "Ag", "Ag", "Ag", "Ag", "Ag", "Ag", "Ag", "Ag", "Ag", "Ag", "Ag", "Ag", "Ag", "Ag", "Ag", "Ag", "Ag", "Ag", "Ag", "Ag", "Ag", "Ag", "Ag", "Ag", "Ag", "Ag", "Ag", "Ag", "Ag", "Ag", "Ag", "Ag", "Ag", "Ag", "Ag", "Ag", "Ag", "Ag", "Ag", "Ag", "Ag", "Ag", "Ag", "Ag", "Ag", "Ag", "Ag", "Ag", "Ag", "Ag", "Ag", "Ag", "Ag", "Ag", "Ag", "Ag", "Ag", "Ag", "Ag", "Ag", "Ag", "Ag", "Ag", "Ag", "Ag", "Ag", "Ag", "Ag", "Ag", "Ag", "Ag", "Ag", "Ag", "Ag", "Ag", "Ag", "Ag", "Ag", "Ag", "Ag", "Ag", "Ag", "Ag", "Ag", "Ag", "Ag", "Ag", "Ag", "Ag", "Ag", "Ag", "Ag", "Ag", "Ag", "Ag", "Ag"], "cell": [[12.3144, 0.0, 0.0], [0.0, 12.3144, 0.0], [0.0, 0.0, 12.3144]], "positions": [[0.0, 0.0, 0.0], [0.0, 2.0524, 2.0524], [2.0524, 0.0, 2.0524], [2.0524, 2.0524, 0.0], [0.0, 0.0, 4.1048], [0.0, 2.0524, 6.1572], [2.0524, 0.0, 6.1572], [2.0524, 2.0524, 4.1048], [0.0, 0.0, 8.2096], [0.0, 2.0524, 10.262], [2.0524, 0.0, 10.262], [2.0524, 2.0524, 8.2096], [0.0, 4.1048, 0.0], [0.0, 6.1572, 2.0524], [2.0524, 4.1048, 2.0524], [2.0524, 6.1572, 0.0], [0.0, 4.1048, 4.1048], [0.0, 6.1572, 6.1572], [2.0524, 4.1048, 6.1572], [2.0524, 6.1572, 4.1048], [0.0, 4.1048, 8.2096], [0.0, 6.1572, 10.262], [2.0524, 4.1048, 10.262], [2.0524, 6.1572, 8.2096], [0.0, 8.2096, 0.0], [0.0, 10.262, 2.0524], [2.0524, 8.2096, 2.0524], [2.0524, 10.262, 0.0], [0.0, 8.2096, 4.1048], [0.0, 10.262, 6.1572], [2.0524, 8.2096, 6.1572], [2.0524, 10.262, 4.1048], [0.0, 8.2096, 8.2096], [0.0, 10.262, 10.262], [2.0524, 8.2096, 10.262], [2.0524, 10.262, 8.2096], [4.1048, 0.0, 0.0], [4.1048, 2.0524, 2.0524], [6.1572, 0.0, 2.0524], [6.1572, 2.0524, 0.0], [4.1048, 0.0, 4.1048], [4.1048, 2.0524, 6.1572], [6.1572, 0.0, 6.1572], [6.1572, 2.0524, 4.1048], [4.1048, 0.0, 8.2096], [4.1048, 2.0524, 10.262], [6.1572, 0.0, 10.262], [6.1572, 2.0524, 8.2096], [4.1048, 4.1048, 0.0], [4.1048, 6.1572, 2.0524], [6.1572, 4.1048, 2.0524], [6.1572, 6.1572, 0.0], [4.1048, 4.1048, 4.1048], [4.1048, 6.1572, 6.1572], [6.1572, 4.1048, 6.1572], [6.1572, 6.1572, 4.1048], [4.1048, 4.1048, 8.2096], [4.1048, 6.1572, 10.262], [6.1572, 4.1048, 10.262], [6.1572, 6.1572, 8.2096], [4.1048, 8.2096, 0.0], [4.1048, 10.262, 2.0524], [6.1572, 8.2096, 2.0524], [6.1572, 10.262, 0.0], [4.1048, 8.2096, 4.1048], [4.1048, 10.262, 6.1572], [6.1572, 8.2096, 6.1572], [6.1572, 10.262, 4.1048], [4.1048, 8.2096, 8.2096], [4.1048, 10.262, 10.262], [6.1572, 8.2096, 10.262], [6.1572, 10.262, 8.2096], [8.2096, 0.0, 0.0], [8.2096, 2.0524, 2.0524], [10.262, 0.0, 2.0524], [10.262, 2.0524, 0.0], [8.2096, 0.0, 4.1048], [8.2096, 2.0524, 6.1572], [10.262, 0.0, 6.1572], [10.262, 2.0524, 4.1048], [8.2096, 0.0, 8.2096], [8.2096, 2.0524, 10.262], [10.262, 0.0, 10.262], [10.262, 2.0524, 8.2096], [8.2096, 4.1048, 0.0], [8.2096, 6.1572, 2.0524], [10.262, 4.1048, 2.0524], [10.262, 6.1572, 0.0], [8.2096, 4.1048, 4.1048], [8.2096, 6.1572, 6.1572], [10.262, 4.1048, 6.1572], [10.262, 6.1572, 4.1048], [8.2096, 4.1048, 8.2096], [8.2096, 6.1572, 10.262], [10.262, 4.1048, 10.262], [10.262, 6.1572, 8.2096], [8.2096, 8.2096, 0.0], [8.2096, 10.262, 2.0524], [10.262, 8.2096, 2.0524], [10.262, 10.262, 0.0], [8.2096, 8.2096, 4.1048], [8.2096, 10.262, 6.1572], [10.262, 8.2096, 6.1572], [10.262, 10.262, 4.1048], [8.2096, 8.2096, 8.2096], [8.2096, 10.262, 10.262], [10.262, 8.2096, 10.262], [10.262, 10.262, 8.2096]]}}, {"cell": "grain with one Ir", "site": "in place of one Ag, 12 neighbours at 2.86 Å and the next at 4.12", "energy_from_the_grain_eV": 0.0, "k_mesh": [6, 6, 6], "energy_eV": -825568.973329765, "stress_GPa": [[0.278, 0.0, 0.0], [0.0, 0.278, 0.0], [0.0, 0.0, 0.278]], "total_site_moment_bohr_magnetons": 0.0, "start_made_by": "relaxation in the learned potential PET-OMat", "start_angstrom": {"symbols": ["Ir", "Ag", "Ag", "Ag", "Ag", "Ag", "Ag", "Ag", "Ag", "Ag", "Ag", "Ag", "Ag", "Ag", "Ag", "Ag", "Ag", "Ag", "Ag", "Ag", "Ag", "Ag", "Ag", "Ag", "Ag", "Ag", "Ag", "Ag", "Ag", "Ag", "Ag", "Ag", "Ag", "Ag", "Ag", "Ag", "Ag", "Ag", "Ag", "Ag", "Ag", "Ag", "Ag", "Ag", "Ag", "Ag", "Ag", "Ag", "Ag", "Ag", "Ag", "Ag", "Ag", "Ag", "Ag", "Ag", "Ag", "Ag", "Ag", "Ag", "Ag", "Ag", "Ag", "Ag", "Ag", "Ag", "Ag", "Ag", "Ag", "Ag", "Ag", "Ag", "Ag", "Ag", "Ag", "Ag", "Ag", "Ag", "Ag", "Ag", "Ag", "Ag", "Ag", "Ag", "Ag", "Ag", "Ag", "Ag", "Ag", "Ag", "Ag", "Ag", "Ag", "Ag", "Ag", "Ag", "Ag", "Ag", "Ag", "Ag", "Ag", "Ag", "Ag", "Ag", "Ag", "Ag", "Ag", "Ag"], "cell": [[12.3144, 0.0, 0.0], [0.0, 12.3144, 0.0], [0.0, 0.0, 12.3144]], "positions": [[0.001142, 0.002503, 0.005775], [0.001142, 2.026705, 2.029977], [2.025343, 0.002503, 2.029977], [2.025343, 2.026705, 0.005775], [0.001142, 0.002503, 4.121199], [0.001142, 2.056474, 6.162975], [2.055112, 0.002503, 6.162975], [2.049531, 2.050892, 4.106295], [0.001142, 0.002503, 8.204751], [0.001142, 2.026705, 10.295973], [2.025343, 0.002503, 10.295973], [2.049531, 2.050892, 8.219655], [0.001142, 4.117927, 0.005775], [0.001142, 6.159703, 2.059745], [2.049531, 4.103023, 2.054164], [2.055112, 6.159703, 0.005775], [0.001142, 4.094142, 4.097414], [0.001142, 6.159703, 6.162975], [2.050182, 4.105934, 6.162975], [2.050182, 6.159703, 4.109206], [0.001142, 4.094142, 8.228536], [0.001142, 6.159703, 10.266205], [2.049531, 4.103023, 10.271786], [2.050182, 6.159703, 8.216744], [0.001142, 8.201479, 0.005775], [0.001142, 10.292701, 2.029977], [2.049531, 8.216383, 2.054164], [2.025343, 10.292701, 0.005775], [0.001142, 8.225264, 4.097414], [0.001142, 10.262933, 6.162975], [2.050182, 8.213472, 6.162975], [2.049531, 10.268514, 4.106295], [0.001142, 8.225264, 8.228536], [0.001142, 10.292701, 10.295973], [2.049531, 8.216383, 10.271786], [2.049531, 10.268514, 8.219655], [4.116566, 0.002503, 0.005775], [4.101662, 2.050892, 2.054164], [6.158342, 0.002503, 2.059745], [6.158342, 2.056474, 0.005775], [4.092781, 0.002503, 4.097414], [4.104573, 2.051543, 6.162975], [6.158342, 0.002503, 6.162975], [6.158342, 2.051543, 4.109206], [4.092781, 0.002503, 8.228536], [4.101662, 2.050892, 10.271786], [6.158342, 0.002503, 10.266205], [6.158342, 2.051543, 8.216744], [4.092781, 4.094142, 0.005775], [4.104573, 6.159703, 2.054815], [6.158342, 4.105934, 2.054815], [6.158342, 6.159703, 0.005775], [4.103688, 4.10505, 4.108322], [4.10408, 6.159703, 6.162975], [6.158342, 4.105441, 6.162975], [6.158342, 6.159703, 4.108713], [4.103688, 4.10505, 8.217628], [4.104573, 6.159703, 10.271135], [6.158342, 4.105934, 10.271135], [6.158342, 6.159703, 8.217237], [4.092781, 8.225264, 0.005775], [4.101662, 10.268514, 2.054164], [6.158342, 8.213472, 2.054815], [6.158342, 10.262933, 0.005775], [4.103688, 8.214356, 4.108322], [4.104573, 10.267863, 6.162975], [6.158342, 8.213965, 6.162975], [6.158342, 10.267863, 4.109206], [4.103688, 8.214356, 8.217628], [4.101662, 10.268514, 10.271786], [6.158342, 8.213472, 10.271135], [6.158342, 10.267863, 8.216744], [8.200117, 0.002503, 0.005775], [8.215021, 2.050892, 2.054164], [10.29134, 0.002503, 2.029977], [10.29134, 2.026705, 0.005775], [8.223903, 0.002503, 4.097414], [8.212111, 2.051543, 6.162975], [10.261571, 0.002503, 6.162975], [10.267152, 2.050892, 4.106295], [8.223903, 0.002503, 8.228536], [8.215021, 2.050892, 10.271786], [10.29134, 0.002503, 10.295973], [10.267152, 2.050892, 8.219655], [8.223903, 4.094142, 0.005775], [8.212111, 6.159703, 2.054815], [10.267152, 4.103023, 2.054164], [10.261571, 6.159703, 0.005775], [8.212995, 4.10505, 4.108322], [8.212604, 6.159703, 6.162975], [10.266501, 4.105934, 6.162975], [10.266501, 6.159703, 4.109206], [8.212995, 4.10505, 8.217628], [8.212111, 6.159703, 10.271135], [10.267152, 4.103023, 10.271786], [10.266501, 6.159703, 8.216744], [8.223903, 8.225264, 0.005775], [8.215021, 10.268514, 2.054164], [10.267152, 8.216383, 2.054164], [10.29134, 10.292701, 0.005775], [8.212995, 8.214356, 4.108322], [8.212111, 10.267863, 6.162975], [10.266501, 8.213472, 6.162975], [10.267152, 10.268514, 4.106295], [8.212995, 8.214356, 8.217628], [8.215021, 10.268514, 10.271786], [10.267152, 8.216383, 10.271786], [10.267152, 10.268514, 8.219655]]}, "relaxed_by_dft_angstrom": {"symbols": ["Ir", "Ag", "Ag", "Ag", "Ag", "Ag", "Ag", "Ag", "Ag", "Ag", "Ag", "Ag", "Ag", "Ag", "Ag", "Ag", "Ag", "Ag", "Ag", "Ag", "Ag", "Ag", "Ag", "Ag", "Ag", "Ag", "Ag", "Ag", "Ag", "Ag", "Ag", "Ag", "Ag", "Ag", "Ag", "Ag", "Ag", "Ag", "Ag", "Ag", "Ag", "Ag", "Ag", "Ag", "Ag", "Ag", "Ag", "Ag", "Ag", "Ag", "Ag", "Ag", "Ag", "Ag", "Ag", "Ag", "Ag", "Ag", "Ag", "Ag", "Ag", "Ag", "Ag", "Ag", "Ag", "Ag", "Ag", "Ag", "Ag", "Ag", "Ag", "Ag", "Ag", "Ag", "Ag", "Ag", "Ag", "Ag", "Ag", "Ag", "Ag", "Ag", "Ag", "Ag", "Ag", "Ag", "Ag", "Ag", "Ag", "Ag", "Ag", "Ag", "Ag", "Ag", "Ag", "Ag", "Ag", "Ag", "Ag", "Ag", "Ag", "Ag", "Ag", "Ag", "Ag", "Ag", "Ag", "Ag"], "cell": [[12.3144, 0.0, 0.0], [0.0, 12.3144, 0.0], [0.0, 0.0, 12.3144]], "positions": [[0.001142, 0.002503, 0.005775], [0.001142, 2.026705, 2.029977], [2.025344, 0.002503, 2.029977], [2.025344, 2.026705, 0.005775], [0.001142, 0.002503, 4.121199], [0.001142, 2.056473, 6.162975], [2.055112, 0.002503, 6.162975], [2.049531, 2.050892, 4.106295], [0.001142, 0.002503, 8.204751], [0.001142, 2.026705, 10.295973], [2.025344, 0.002503, 10.295973], [2.049531, 2.050892, 8.219655], [0.001142, 4.117927, 0.005775], [0.001142, 6.159703, 2.059745], [2.049531, 4.103023, 2.054164], [2.055112, 6.159703, 0.005775], [0.001142, 4.094142, 4.097414], [0.001142, 6.159703, 6.162975], [2.050182, 4.105934, 6.162975], [2.050182, 6.159703, 4.109206], [0.001142, 4.094142, 8.228536], [0.001142, 6.159703, 10.266205], [2.049531, 4.103023, 10.271786], [2.050182, 6.159703, 8.216744], [0.001142, 8.201479, 0.005775], [0.001142, 10.292701, 2.029977], [2.049531, 8.216383, 2.054164], [2.025344, 10.292701, 0.005775], [0.001142, 8.225264, 4.097414], [0.001142, 10.262933, 6.162975], [2.050182, 8.213472, 6.162975], [2.049531, 10.268514, 4.106295], [0.001142, 8.225264, 8.228536], [0.001142, 10.292701, 10.295973], [2.049531, 8.216383, 10.271786], [2.049531, 10.268514, 8.219655], [4.116566, 0.002503, 0.005775], [4.101662, 2.050892, 2.054164], [6.158342, 0.002503, 2.059745], [6.158342, 2.056473, 0.005775], [4.092781, 0.002503, 4.097414], [4.104573, 2.051543, 6.162975], [6.158342, 0.002503, 6.162975], [6.158342, 2.051543, 4.109206], [4.092781, 0.002503, 8.228536], [4.101662, 2.050892, 10.271786], [6.158342, 0.002503, 10.266205], [6.158342, 2.051543, 8.216744], [4.092781, 4.094142, 0.005775], [4.104573, 6.159703, 2.054815], [6.158342, 4.105934, 2.054815], [6.158342, 6.159703, 0.005775], [4.103689, 4.10505, 4.108322], [4.10408, 6.159703, 6.162975], [6.158342, 4.105441, 6.162975], [6.158342, 6.159703, 4.108713], [4.103689, 4.10505, 8.217628], [4.104573, 6.159703, 10.271135], [6.158342, 4.105934, 10.271135], [6.158342, 6.159703, 8.217237], [4.092781, 8.225264, 0.005775], [4.101662, 10.268514, 2.054164], [6.158342, 8.213472, 2.054815], [6.158342, 10.262933, 0.005775], [4.103689, 8.214356, 4.108322], [4.104573, 10.267863, 6.162975], [6.158342, 8.213965, 6.162975], [6.158342, 10.267863, 4.109206], [4.103689, 8.214356, 8.217628], [4.101662, 10.268514, 10.271786], [6.158342, 8.213472, 10.271135], [6.158342, 10.267863, 8.216744], [8.200118, 0.002503, 0.005775], [8.215022, 2.050892, 2.054164], [10.29134, 0.002503, 2.029977], [10.29134, 2.026705, 0.005775], [8.223903, 0.002503, 4.097414], [8.212111, 2.051543, 6.162975], [10.261571, 0.002503, 6.162975], [10.267153, 2.050892, 4.106295], [8.223903, 0.002503, 8.228536], [8.215022, 2.050892, 10.271786], [10.29134, 0.002503, 10.295973], [10.267153, 2.050892, 8.219655], [8.223903, 4.094142, 0.005775], [8.212111, 6.159703, 2.054815], [10.267153, 4.103023, 2.054164], [10.261571, 6.159703, 0.005775], [8.212995, 4.10505, 4.108322], [8.212604, 6.159703, 6.162975], [10.266502, 4.105934, 6.162975], [10.266502, 6.159703, 4.109206], [8.212995, 4.10505, 8.217628], [8.212111, 6.159703, 10.271135], [10.267153, 4.103023, 10.271786], [10.266502, 6.159703, 8.216744], [8.223903, 8.225264, 0.005775], [8.215022, 10.268514, 2.054164], [10.267153, 8.216383, 2.054164], [10.29134, 10.292701, 0.005775], [8.212995, 8.214356, 4.108322], [8.212111, 10.267863, 6.162975], [10.266502, 8.213472, 6.162975], [10.267153, 10.268514, 4.106295], [8.212995, 8.214356, 8.217628], [8.215022, 10.268514, 10.271786], [10.267153, 8.216383, 10.271786], [10.267153, 10.268514, 8.219655]]}}, {"cell": "clean Σ5(210) tilt boundary", "dft_version": "0.2.0", "k_mesh": [4, 4, 2], "energy_eV": -669141.2362920506, "stress_GPa": [[1.3057, 0.0132, -0.051], [0.0132, 1.2014, -0.0034], [-0.051, -0.0034, -0.1308]], "total_site_moment_bohr_magnetons": 0.0, "start_made_by": "relaxation in the learned potential PET-OMat", "start_angstrom": {"symbols": ["Ag", "Ag", "Ag", "Ag", "Ag", "Ag", "Ag", "Ag", "Ag", "Ag", "Ag", "Ag", "Ag", "Ag", "Ag", "Ag", "Ag", "Ag", "Ag", "Ag", "Ag", "Ag", "Ag", "Ag", "Ag", "Ag", "Ag", "Ag", "Ag", "Ag", "Ag", "Ag", "Ag", "Ag", "Ag", "Ag", "Ag", "Ag", "Ag", "Ag", "Ag", "Ag", "Ag", "Ag", "Ag", "Ag", "Ag", "Ag", "Ag", "Ag", "Ag", "Ag", "Ag", "Ag", "Ag", "Ag", "Ag", "Ag", "Ag", "Ag", "Ag", "Ag", "Ag", "Ag", "Ag", "Ag", "Ag", "Ag", "Ag", "Ag", "Ag", "Ag", "Ag", "Ag", "Ag", "Ag", "Ag", "Ag", "Ag", "Ag", "Ag", "Ag", "Ag", "Ag", "Ag", "Ag", "Ag", "Ag"], "cell": [[8.2096, 0.0, 0.0], [0.0, 9.178612, 0.0], [-2.086607, -0.99435, 21.018016]], "positions": [[4.089024, 8.256293, 16.627989], [6.142003, 0.903099, 17.234686], [4.088238, 2.681106, 18.264628], [4.086568, -0.025591, 19.234458], [6.138613, 1.785437, 20.091038], [6.138216, -0.969937, 21.029287], [2.067226, 1.858345, 0.949521], [4.119271, 3.669373, 1.806101], [4.117601, 0.962676, 2.775931], [2.063837, 2.740683, 3.805873], [2.064415, -0.023205, 4.41257], [4.09485, 1.889257, 15.314004], [6.152598, 3.696164, 14.006377], [2.047159, 0.931087, 13.394127], [4.10083, 2.707846, 12.372194], [4.102263, 0.012988, 11.399989], [2.05052, 1.821891, 10.520279], [4.103576, 3.630794, 9.64057], [4.10501, 0.935936, 8.668365], [6.158681, 2.712695, 7.646432], [2.053241, -0.052382, 7.034182], [4.11099, 1.754525, 5.726555], [6.141424, 3.666987, 16.627989], [-0.015197, 5.492405, 17.234686], [6.140638, 7.270412, 18.264628], [6.138968, 4.563715, 19.234458], [-0.018587, 6.374743, 20.091038], [-0.018984, 3.619369, 21.029287], [4.119626, 6.447651, 0.949521], [6.171671, 8.258678, 1.806101], [6.170001, 5.551982, 2.775931], [4.116237, 7.329989, 3.805873], [4.116815, 4.566101, 4.41257], [6.14725, 6.478562, 15.314004], [-0.004602, 8.28547, 14.006377], [4.099559, 5.520393, 13.394127], [6.15323, 7.297152, 12.372194], [6.154663, 4.602294, 11.399989], [4.10292, 6.411197, 10.520279], [6.155976, 8.2201, 9.64057], [6.15741, 5.525242, 8.668365], [0.001481, 7.302001, 7.646432], [4.105641, 4.536924, 7.034182], [6.16339, 6.343831, 5.726555], [-0.015776, 8.256293, 16.627989], [2.037203, 0.903099, 17.234686], [-0.016562, 2.681106, 18.264628], [-0.018232, -0.025591, 19.234458], [2.033813, 1.785437, 20.091038], [2.033416, -0.969937, 21.029287], [6.172026, 1.858345, 0.949521], [0.014471, 3.669373, 1.806101], [0.012801, 0.962676, 2.775931], [6.168637, 2.740683, 3.805873], [6.169215, -0.023205, 4.41257], [-0.00995, 1.889257, 15.314004], [2.047798, 3.696164, 14.006377], [6.151959, 0.931087, 13.394127], [-0.00397, 2.707846, 12.372194], [-0.002537, 0.012988, 11.399989], [6.15532, 1.821891, 10.520279], [-0.001224, 3.630794, 9.64057], [0.00021, 0.935936, 8.668365], [2.053881, 2.712695, 7.646432], [6.158041, -0.052382, 7.034182], [0.00619, 1.754525, 5.726555], [2.036624, 3.666987, 16.627989], [4.089603, 5.492405, 17.234686], [2.035838, 7.270412, 18.264628], [2.034168, 4.563715, 19.234458], [4.086213, 6.374743, 20.091038], [4.085816, 3.619369, 21.029287], [0.014826, 6.447651, 0.949521], [2.066871, 8.258678, 1.806101], [2.065201, 5.551982, 2.775931], [0.011437, 7.329989, 3.805873], [0.012015, 4.566101, 4.41257], [2.04245, 6.478562, 15.314004], [4.100198, 8.28547, 14.006377], [-0.005241, 5.520393, 13.394127], [2.04843, 7.297152, 12.372194], [2.049863, 4.602294, 11.399989], [-0.00188, 6.411197, 10.520279], [2.051176, 8.2201, 9.64057], [2.05261, 5.525242, 8.668365], [4.106281, 7.302001, 7.646432], [0.000841, 4.536924, 7.034182], [2.05859, 6.343831, 5.726555]]}, "relaxed_by_dft_angstrom": {"symbols": ["Ag", "Ag", "Ag", "Ag", "Ag", "Ag", "Ag", "Ag", "Ag", "Ag", "Ag", "Ag", "Ag", "Ag", "Ag", "Ag", "Ag", "Ag", "Ag", "Ag", "Ag", "Ag", "Ag", "Ag", "Ag", "Ag", "Ag", "Ag", "Ag", "Ag", "Ag", "Ag", "Ag", "Ag", "Ag", "Ag", "Ag", "Ag", "Ag", "Ag", "Ag", "Ag", "Ag", "Ag", "Ag", "Ag", "Ag", "Ag", "Ag", "Ag", "Ag", "Ag", "Ag", "Ag", "Ag", "Ag", "Ag", "Ag", "Ag", "Ag", "Ag", "Ag", "Ag", "Ag", "Ag", "Ag", "Ag", "Ag", "Ag", "Ag", "Ag", "Ag", "Ag", "Ag", "Ag", "Ag", "Ag", "Ag", "Ag", "Ag", "Ag", "Ag", "Ag", "Ag", "Ag", "Ag", "Ag", "Ag"], "cell": [[8.2096, 0.0, 0.0], [0.0, 9.178612, 0.0], [-2.086607, -0.99435, 21.018016]], "positions": [[4.089024, 8.256293, 16.627989], [6.142003, 0.903099, 17.234686], [4.088238, 2.681106, 18.264628], [4.086568, -0.025591, 19.234458], [6.138613, 1.785437, 20.091038], [6.138216, -0.969937, 21.029287], [2.067226, 1.858345, 0.949521], [4.119271, 3.669373, 1.806101], [4.117601, 0.962676, 2.775931], [2.063837, 2.740683, 3.805873], [2.064415, -0.023205, 4.41257], [4.09485, 1.889257, 15.314004], [6.152598, 3.696164, 14.006377], [2.047159, 0.931087, 13.394127], [4.10083, 2.707846, 12.372194], [4.102263, 0.012988, 11.399989], [2.05052, 1.821891, 10.520279], [4.103576, 3.630794, 9.64057], [4.10501, 0.935936, 8.668365], [6.158681, 2.712695, 7.646432], [2.053241, -0.052382, 7.034182], [4.11099, 1.754525, 5.726555], [6.141424, 3.666987, 16.627989], [-0.015197, 5.492405, 17.234686], [6.140638, 7.270412, 18.264628], [6.138968, 4.563715, 19.234458], [-0.018587, 6.374743, 20.091038], [-0.018984, 3.619369, 21.029287], [4.119626, 6.447651, 0.949521], [6.171671, 8.258679, 1.806101], [6.170001, 5.551982, 2.775931], [4.116237, 7.329989, 3.805873], [4.116815, 4.566101, 4.41257], [6.14725, 6.478563, 15.314004], [-0.004602, 8.28547, 14.006377], [4.099559, 5.520393, 13.394127], [6.15323, 7.297152, 12.372194], [6.154663, 4.602294, 11.399989], [4.10292, 6.411197, 10.520279], [6.155976, 8.2201, 9.64057], [6.15741, 5.525242, 8.668365], [0.001481, 7.302001, 7.646432], [4.105641, 4.536924, 7.034182], [6.16339, 6.343831, 5.726555], [-0.015776, 8.256293, 16.627989], [2.037203, 0.903099, 17.234686], [-0.016562, 2.681106, 18.264628], [-0.018232, -0.025591, 19.234458], [2.033813, 1.785437, 20.091038], [2.033416, -0.969937, 21.029287], [6.172026, 1.858345, 0.949521], [0.014471, 3.669373, 1.806101], [0.012801, 0.962676, 2.775931], [6.168637, 2.740683, 3.805873], [6.169215, -0.023205, 4.41257], [-0.00995, 1.889257, 15.314004], [2.047798, 3.696164, 14.006377], [6.151959, 0.931087, 13.394127], [-0.00397, 2.707846, 12.372194], [-0.002537, 0.012988, 11.399989], [6.15532, 1.821891, 10.520279], [-0.001224, 3.630794, 9.64057], [0.00021, 0.935936, 8.668365], [2.053881, 2.712695, 7.646432], [6.158041, -0.052382, 7.034182], [0.00619, 1.754525, 5.726555], [2.036624, 3.666987, 16.627989], [4.089603, 5.492405, 17.234686], [2.035838, 7.270412, 18.264628], [2.034168, 4.563715, 19.234458], [4.086213, 6.374743, 20.091038], [4.085816, 3.619369, 21.029287], [0.014826, 6.447651, 0.949521], [2.066871, 8.258679, 1.806101], [2.065201, 5.551982, 2.775931], [0.011437, 7.329989, 3.805873], [0.012015, 4.566101, 4.41257], [2.04245, 6.478563, 15.314004], [4.100198, 8.28547, 14.006377], [-0.005241, 5.520393, 13.394127], [2.04843, 7.297152, 12.372194], [2.049863, 4.602294, 11.399989], [-0.00188, 6.411197, 10.520279], [2.051176, 8.2201, 9.64057], [2.05261, 5.525242, 8.668365], [4.106281, 7.302001, 7.646432], [0.000841, 4.536924, 7.034182], [2.05859, 6.343831, 5.726555]]}}, {"cell": "Σ5(210) tilt boundary with one Ir", "site": "in place of one Ag, 0.0 Å from site 6, 12 neighbours at 2.74–2.94 Å and the next at 4.07", "energy_from_the_grain_eV": 0.002, "k_mesh": [4, 4, 2], "energy_eV": -673484.7022042304, "stress_GPa": [[1.5473, 0.0115, -0.0445], [0.0115, 1.5396, 0.002], [-0.0445, 0.002, 0.2161]], "total_site_moment_bohr_magnetons": 0.0, "start_made_by": "relaxation in the learned potential PET-OMat", "start_angstrom": {"symbols": ["Ag", "Ag", "Ag", "Ag", "Ag", "Ag", "Ag", "Ag", "Ag", "Ag", "Ag", "Ag", "Ag", "Ag", "Ag", "Ag", "Ag", "Ag", "Ag", "Ag", "Ag", "Ag", "Ag", "Ag", "Ag", "Ag", "Ag", "Ag", "Ag", "Ag", "Ag", "Ag", "Ag", "Ag", "Ag", "Ag", "Ag", "Ag", "Ag", "Ag", "Ag", "Ag", "Ag", "Ag", "Ag", "Ag", "Ag", "Ag", "Ag", "Ag", "Ag", "Ag", "Ag", "Ag", "Ag", "Ag", "Ag", "Ag", "Ag", "Ag", "Ag", "Ag", "Ag", "Ag", "Ag", "Ag", "Ag", "Ag", "Ag", "Ag", "Ag", "Ag", "Ag", "Ir", "Ag", "Ag", "Ag", "Ag", "Ag", "Ag", "Ag", "Ag", "Ag", "Ag", "Ag", "Ag", "Ag", "Ag"], "cell": [[8.2096, 0.0, 0.0], [0.0, 9.178612, 0.0], [-2.086607, -0.99435, 21.018016]], "positions": [[4.085931, 8.242485, 16.648276], [6.138827, 0.886285, 17.250425], [4.086593, 2.65881, 18.280687], [4.085377, -0.061939, 19.272619], [6.132665, 1.760992, 20.104677], [6.167837, -1.002277, 21.064385], [2.06585, 1.80827, 0.969041], [4.110592, 3.65701, 1.814181], [4.090679, 0.92591, 2.768473], [2.063362, 2.765309, 3.808033], [2.064687, -0.026241, 4.40433], [4.095214, 1.886078, 15.329071], [6.153887, 3.70925, 14.018002], [2.048547, 0.946662, 13.397356], [4.102092, 2.72463, 12.379563], [4.103598, 0.028953, 11.407518], [2.05296, 1.841408, 10.520152], [4.104537, 3.651599, 9.640747], [4.106701, 0.957371, 8.671242], [6.158954, 2.736307, 7.651659], [2.054288, -0.015733, 7.029881], [4.113736, 1.771929, 5.718208], [6.139067, 3.657963, 16.641955], [-0.017873, 5.479625, 17.287728], [6.141073, 7.257717, 18.284027], [6.138243, 4.540443, 19.256306], [-0.019526, 6.358821, 20.134589], [-0.02039, 3.567498, 21.038691], [4.083286, 6.456565, 0.965879], [6.169739, 8.248828, 1.800624], [6.170102, 5.556048, 2.770324], [4.083255, 7.343738, 3.747462], [4.128888, 4.576784, 4.411426], [6.149653, 6.472836, 15.329134], [-0.002904, 8.299028, 14.011937], [4.102324, 5.536977, 13.401481], [6.152995, 7.314814, 12.376991], [6.15539, 4.619558, 11.407052], [4.104623, 6.430034, 10.521841], [6.157291, 8.242198, 9.638846], [6.158065, 5.550178, 8.669657], [0.003051, 7.327727, 7.64312], [4.111815, 4.566041, 7.033212], [6.164119, 6.392321, 5.685414], [-0.017184, 8.237414, 16.634085], [2.035488, 0.887365, 17.249479], [-0.018466, 2.662748, 18.275005], [-0.019698, -0.040155, 19.235708], [2.037321, 1.760782, 20.103435], [2.000904, -1.001418, 21.06525], [6.170131, 1.840302, 0.96065], [0.021005, 3.657315, 1.814712], [0.038855, 0.925734, 2.76751], [6.168708, 2.717907, 3.769203], [6.16933, -0.034201, 4.40445], [-0.01026, 1.888805, 15.324096], [2.051363, 3.710442, 14.018474], [6.153956, 0.946694, 13.396988], [-0.000996, 2.725486, 12.378061], [-0.000259, 0.030709, 11.402796], [6.156023, 1.841287, 10.525249], [0.001026, 3.652119, 9.641795], [9.6e-05, 0.95869, 8.668815], [2.05427, 2.740604, 7.638713], [6.157865, -0.024829, 7.029282], [0.005712, 1.772945, 5.717616], [2.033374, 3.658172, 16.642426], [4.086594, 5.479646, 17.259499], [2.031715, 7.257954, 18.285617], [2.032278, 4.540138, 19.2555], [4.085256, 6.352478, 20.107428], [4.083986, 3.619713, 21.056471], [0.048715, 6.456626, 0.966161], [2.066392, 8.255786, 1.816438], [2.065521, 5.575311, 2.77244], [0.044832, 7.343582, 3.746357], [0.000191, 4.576878, 4.411218], [2.038836, 6.470614, 15.329562], [4.10214, 8.300415, 14.022557], [-0.004554, 5.535374, 13.397138], [2.052674, 7.313419, 12.378983], [2.052378, 4.619619, 11.406442], [0.000277, 6.43081, 10.5241], [2.052692, 8.240943, 9.640327], [2.052737, 5.545271, 8.668772], [4.10514, 7.327566, 7.64294], [-0.005884, 4.565533, 7.032898], [2.058541, 6.349895, 5.738981]]}, "relaxed_by_dft_angstrom": {"symbols": ["Ag", "Ag", "Ag", "Ag", "Ag", "Ag", "Ag", "Ag", "Ag", "Ag", "Ag", "Ag", "Ag", "Ag", "Ag", "Ag", "Ag", "Ag", "Ag", "Ag", "Ag", "Ag", "Ag", "Ag", "Ag", "Ag", "Ag", "Ag", "Ag", "Ag", "Ag", "Ag", "Ag", "Ag", "Ag", "Ag", "Ag", "Ag", "Ag", "Ag", "Ag", "Ag", "Ag", "Ag", "Ag", "Ag", "Ag", "Ag", "Ag", "Ag", "Ag", "Ag", "Ag", "Ag", "Ag", "Ag", "Ag", "Ag", "Ag", "Ag", "Ag", "Ag", "Ag", "Ag", "Ag", "Ag", "Ag", "Ag", "Ag", "Ag", "Ag", "Ag", "Ag", "Ir", "Ag", "Ag", "Ag", "Ag", "Ag", "Ag", "Ag", "Ag", "Ag", "Ag", "Ag", "Ag", "Ag", "Ag"], "cell": [[8.2096, 0.0, 0.0], [0.0, 9.178612, 0.0], [-2.086607, -0.99435, 21.018016]], "positions": [[4.087234, 8.228864, 16.642678], [6.139336, 0.876079, 17.234588], [4.085871, 2.652107, 18.27613], [4.08585, -0.064232, 19.26751], [6.131752, 1.759324, 20.100966], [6.170059, -0.99955, 21.060969], [2.066347, 1.812783, 0.969012], [4.11207, 3.658666, 1.813153], [4.095381, 0.934602, 2.772034], [2.06488, 2.776535, 3.822131], [2.06463, -0.007051, 4.410052], [4.09453, 1.874689, 15.32676], [6.156682, 3.70339, 14.023783], [2.05014, 0.942522, 13.406259], [4.101789, 2.725762, 12.380315], [4.102028, 0.028828, 11.406942], [2.052084, 1.839777, 10.520761], [4.10285, 3.649868, 9.642476], [4.105821, 0.958976, 8.670692], [6.158206, 2.743895, 7.642031], [2.053251, -0.012563, 7.028006], [4.113049, 1.787238, 5.722396], [6.139236, 3.646087, 16.640515], [-0.017744, 5.468802, 17.270172], [6.141306, 7.253313, 18.283096], [6.139691, 4.540425, 19.256509], [-0.019723, 6.358918, 20.131662], [-0.020762, 3.567583, 21.033574], [4.0835, 6.45688, 0.968509], [6.170373, 8.252602, 1.799135], [6.169656, 5.567755, 2.774352], [4.079303, 7.351937, 3.763891], [4.128844, 4.586928, 4.413445], [6.149639, 6.457084, 15.328878], [-0.002985, 8.297996, 14.012687], [4.102028, 5.530006, 13.41292], [6.152747, 7.311652, 12.379601], [6.155279, 4.616927, 11.407299], [4.104365, 6.429143, 10.525428], [6.156434, 8.240855, 9.641733], [6.158543, 5.548647, 8.672673], [0.001116, 7.333455, 7.638407], [4.11345, 4.572538, 7.030566], [6.164662, 6.400371, 5.694438], [-0.018087, 8.22489, 16.627921], [2.035656, 0.87538, 17.231771], [-0.017158, 2.657578, 18.269072], [-0.018424, -0.038623, 19.228457], [2.03846, 1.759216, 20.098219], [1.99949, -0.998935, 21.060248], [6.170186, 1.839841, 0.961723], [0.019069, 3.658362, 1.814723], [0.034381, 0.934402, 2.771373], [6.168603, 2.729157, 3.785496], [6.170103, -0.031991, 4.40676], [-0.011198, 1.874385, 15.321623], [2.047874, 3.70587, 14.020606], [6.152662, 0.941636, 13.400854], [-0.00174, 2.724207, 12.375661], [-0.000842, 0.028608, 11.400061], [6.156371, 1.840312, 10.523188], [0.001805, 3.651569, 9.641624], [0.000153, 0.960515, 8.669086], [2.054558, 2.748122, 7.629211], [6.15844, -0.017152, 7.028482], [0.005189, 1.787064, 5.723445], [2.034395, 3.64661, 16.637727], [4.087815, 5.467122, 17.245389], [2.031549, 7.253156, 18.282463], [2.031465, 4.540302, 19.254438], [4.084919, 6.353204, 20.106532], [4.084654, 3.621039, 21.054516], [0.04873, 6.456683, 0.968983], [2.066, 8.25972, 1.824421], [2.064974, 5.571511, 2.772736], [0.049591, 7.352065, 3.763424], [0.000523, 4.587177, 4.413667], [2.039558, 6.45831, 15.32695], [4.102781, 8.296849, 14.024183], [-0.00445, 5.5309, 13.409825], [2.052452, 7.312237, 12.381132], [2.051238, 4.621026, 11.405312], [-0.001094, 6.430208, 10.525739], [2.053485, 8.240532, 9.641155], [2.052775, 5.54616, 8.669905], [4.107068, 7.333994, 7.638247], [-0.005644, 4.571476, 7.029608], [2.057088, 6.356187, 5.744759]]}}, {"cell": "Σ5(210) tilt boundary with one Ir", "site": "in place of one Ag, 0.0 Å from site 4, 12 neighbours at 2.76–2.99 Å and the next at 4.03", "energy_from_the_grain_eV": 0.094, "k_mesh": [4, 4, 2], "energy_eV": -673484.6102355171, "stress_GPa": [[1.5096, 0.0103, -0.0399], [0.0103, 1.4881, -0.0226], [-0.0399, -0.0226, 0.2128]], "total_site_moment_bohr_magnetons": 0.0, "start_made_by": "relaxation in the learned potential PET-OMat", "start_angstrom": {"symbols": ["Ag", "Ag", "Ag", "Ag", "Ag", "Ag", "Ag", "Ag", "Ag", "Ag", "Ag", "Ag", "Ag", "Ag", "Ag", "Ag", "Ag", "Ag", "Ag", "Ag", "Ag", "Ag", "Ag", "Ag", "Ag", "Ag", "Ag", "Ag", "Ag", "Ag", "Ag", "Ag", "Ag", "Ag", "Ag", "Ag", "Ir", "Ag", "Ag", "Ag", "Ag", "Ag", "Ag", "Ag", "Ag", "Ag", "Ag", "Ag", "Ag", "Ag", "Ag", "Ag", "Ag", "Ag", "Ag", "Ag", "Ag", "Ag", "Ag", "Ag", "Ag", "Ag", "Ag", "Ag", "Ag", "Ag", "Ag", "Ag", "Ag", "Ag", "Ag", "Ag", "Ag", "Ag", "Ag", "Ag", "Ag", "Ag", "Ag", "Ag", "Ag", "Ag", "Ag", "Ag", "Ag", "Ag", "Ag", "Ag"], "cell": [[8.2096, 0.0, 0.0], [0.0, 9.178612, 0.0], [-2.086607, -0.99435, 21.018016]], "positions": [[4.074859, 8.273176, 16.620569], [6.13977, 0.910911, 17.246119], [4.085991, 2.694202, 18.263464], [4.085438, -0.015527, 19.231474], [6.137894, 1.797134, 20.095866], [6.136827, -0.96186, 21.029223], [2.066219, 1.864807, 0.953081], [4.119587, 3.674918, 1.812187], [4.118099, 0.966321, 2.784903], [2.063316, 2.742731, 3.812587], [2.064593, -0.020479, 4.427381], [4.104474, 1.888909, 15.313964], [6.153694, 3.619604, 14.001909], [2.047215, 0.907165, 13.44579], [4.08756, 2.688228, 12.379025], [4.133264, -0.010802, 11.415677], [2.051145, 1.797031, 10.55201], [4.102318, 3.636057, 9.654721], [4.105483, 0.942056, 8.687763], [6.15827, 2.721201, 7.659669], [2.052454, -0.051963, 7.053551], [4.109699, 1.755345, 5.741926], [6.139935, 3.679451, 16.624837], [-0.026641, 5.507647, 17.230991], [6.139585, 7.280696, 18.247813], [6.138915, 4.576173, 19.233598], [-0.019887, 6.387329, 20.092448], [-0.020351, 3.628252, 21.033583], [4.11931, 6.454657, 0.953737], [6.170933, 8.265763, 1.815627], [6.170619, 5.555653, 2.784946], [4.117342, 7.33371, 3.812916], [4.116099, 4.569051, 4.423009], [6.149419, 6.501299, 15.23955], [-0.03675, 8.242072, 13.996981], [4.149708, 5.519895, 13.348659], [6.155681, 7.307327, 12.359631], [6.155079, 4.630859, 11.423922], [4.126028, 6.423982, 10.554538], [6.156843, 8.216605, 9.677506], [6.156845, 5.522754, 8.667765], [0.000506, 7.303649, 7.669338], [4.091887, 4.543427, 7.04771], [6.163004, 6.348578, 5.74183], [-0.004717, 8.274387, 16.622011], [2.036211, 0.923721, 17.224096], [-0.016149, 2.693534, 18.263892], [-0.017704, -0.015771, 19.233198], [2.033878, 1.795005, 20.091277], [2.033467, -0.961971, 21.031393], [6.171059, 1.863915, 0.954093], [0.013014, 3.675114, 1.81513], [0.011706, 0.965866, 2.785358], [6.16857, 2.742862, 3.81996], [6.168562, -0.019078, 4.432083], [-0.019196, 1.888128, 15.314451], [2.050471, 3.726838, 14.003409], [6.15481, 0.87073, 13.356072], [0.012259, 2.689678, 12.379217], [-0.031519, -0.010201, 11.417113], [6.156043, 1.851787, 10.531823], [0.001596, 3.636955, 9.656315], [-0.000392, 0.942985, 8.687808], [2.053497, 2.713592, 7.667888], [6.157972, -0.052871, 7.062275], [0.007819, 1.756495, 5.741808], [2.034525, 3.688514, 16.62587], [4.097648, 5.507664, 17.230747], [2.03504, 7.275669, 18.261209], [2.033281, 4.574349, 19.236145], [4.087221, 6.38632, 20.092074], [4.085618, 3.628347, 21.032811], [0.01382, 6.455326, 0.952778], [2.065772, 8.26615, 1.814047], [2.06509, 5.557585, 2.783486], [0.010145, 7.33416, 3.812729], [0.012673, 4.569706, 4.424005], [2.042272, 6.462635, 15.297911], [4.135939, 8.244708, 13.995799], [-0.052239, 5.519008, 13.349146], [2.049803, 7.291926, 12.388586], [2.051389, 4.603394, 11.400452], [-0.023188, 6.424014, 10.555832], [2.050882, 8.223993, 9.663385], [2.052065, 5.541088, 8.702798], [4.10607, 7.304252, 7.668457], [0.012712, 4.542775, 7.048278], [2.058156, 6.350007, 5.73883]]}, "relaxed_by_dft_angstrom": {"symbols": ["Ag", "Ag", "Ag", "Ag", "Ag", "Ag", "Ag", "Ag", "Ag", "Ag", "Ag", "Ag", "Ag", "Ag", "Ag", "Ag", "Ag", "Ag", "Ag", "Ag", "Ag", "Ag", "Ag", "Ag", "Ag", "Ag", "Ag", "Ag", "Ag", "Ag", "Ag", "Ag", "Ag", "Ag", "Ag", "Ag", "Ir", "Ag", "Ag", "Ag", "Ag", "Ag", "Ag", "Ag", "Ag", "Ag", "Ag", "Ag", "Ag", "Ag", "Ag", "Ag", "Ag", "Ag", "Ag", "Ag", "Ag", "Ag", "Ag", "Ag", "Ag", "Ag", "Ag", "Ag", "Ag", "Ag", "Ag", "Ag", "Ag", "Ag", "Ag", "Ag", "Ag", "Ag", "Ag", "Ag", "Ag", "Ag", "Ag", "Ag", "Ag", "Ag", "Ag", "Ag", "Ag", "Ag", "Ag", "Ag"], "cell": [[8.2096, 0.0, 0.0], [0.0, 9.178612, 0.0], [-2.086607, -0.99435, 21.018016]], "positions": [[4.07464, 8.268091, 16.619649], [6.140372, 0.904557, 17.232985], [4.086956, 2.687955, 18.258348], [4.086597, -0.019048, 19.234021], [6.138614, 1.795113, 20.091396], [6.137182, -0.962218, 21.032442], [2.065992, 1.865014, 0.955668], [4.118756, 3.676407, 1.811946], [4.11975, 0.97264, 2.788618], [2.064355, 2.753311, 3.819243], [2.065282, -0.012168, 4.426597], [4.100851, 1.883758, 15.317083], [6.155172, 3.617211, 14.005881], [2.048342, 0.898228, 13.456817], [4.088341, 2.683183, 12.379421], [4.132143, -0.011994, 11.413492], [2.051789, 1.795639, 10.550453], [4.10154, 3.637046, 9.654576], [4.105425, 0.942374, 8.685412], [6.158694, 2.726147, 7.642106], [2.052346, -0.044621, 7.047685], [4.109525, 1.768571, 5.738061], [6.138974, 3.679248, 16.62295], [-0.024846, 5.499911, 17.225293], [6.139316, 7.277152, 18.248702], [6.138274, 4.571168, 19.235936], [-0.020331, 6.383646, 20.090114], [-0.020117, 3.625735, 21.032047], [4.119548, 6.45573, 0.955922], [6.169957, 8.26949, 1.814469], [6.169578, 5.558969, 2.786861], [4.117125, 7.343925, 3.813838], [4.118289, 4.577643, 4.424239], [6.147912, 6.492339, 15.254337], [-0.032102, 8.242911, 14.002474], [4.145012, 5.51118, 13.36478], [6.154319, 7.299115, 12.373751], [6.154305, 4.624154, 11.423905], [4.124967, 6.421793, 10.555563], [6.157246, 8.213298, 9.679248], [6.157277, 5.521411, 8.665583], [0.001546, 7.309928, 7.663079], [4.092685, 4.550715, 7.042173], [6.164073, 6.367877, 5.737259], [-0.004461, 8.266494, 16.620366], [2.035826, 0.914951, 17.218855], [-0.017139, 2.689271, 18.257835], [-0.019607, -0.018494, 19.232825], [2.032802, 1.792272, 20.085974], [2.033451, -0.959455, 21.031028], [6.171497, 1.867285, 0.956919], [0.013421, 3.675707, 1.816549], [0.010288, 0.971408, 2.790732], [6.169246, 2.750909, 3.832952], [6.168674, -0.014941, 4.435987], [-0.018287, 1.881048, 15.315867], [2.048995, 3.714013, 14.00597], [6.153881, 0.867487, 13.363643], [0.011798, 2.683815, 12.37789], [-0.031894, -0.011767, 11.414502], [6.154989, 1.853375, 10.524515], [0.002658, 3.636499, 9.653816], [-0.000668, 0.943337, 8.687221], [2.053193, 2.720184, 7.655807], [6.158823, -0.050635, 7.061203], [0.009092, 1.765086, 5.736777], [2.035768, 3.68454, 16.623471], [4.096918, 5.500959, 17.224817], [2.035021, 7.271716, 18.261397], [2.033425, 4.569426, 19.238375], [4.0866, 6.383701, 20.091812], [4.085522, 3.625994, 21.032941], [0.01351, 6.454957, 0.955612], [2.06683, 8.268898, 1.811796], [2.065038, 5.560043, 2.784253], [0.011113, 7.344341, 3.813607], [0.01188, 4.580004, 4.425467], [2.042284, 6.450904, 15.297225], [4.129991, 8.243799, 14.001519], [-0.047003, 5.511536, 13.364211], [2.049816, 7.289581, 12.389339], [2.05045, 4.604579, 11.401175], [-0.022868, 6.421132, 10.556111], [2.051544, 8.220676, 9.664851], [2.052658, 5.539357, 8.700948], [4.10554, 7.309968, 7.663323], [0.013017, 4.550546, 7.043383], [2.058927, 6.374243, 5.732551]]}}, {"cell": "Σ5(210) tilt boundary with one Ir", "site": "interstitial, 11 neighbours at 2.61–3.30 Å and the next at 4.13", "energy_from_the_grain_eV": 0.222, "k_mesh": [4, 4, 2], "energy_eV": -681088.3901863015, "stress_GPa": [[0.3769, 0.0148, -0.0332], [0.0148, 0.2558, 0.0227], [-0.0332, 0.0227, -1.0341]], "total_site_moment_bohr_magnetons": 0.0, "start_made_by": "relaxation in the learned potential PET-OMat", "start_angstrom": {"symbols": ["Ag", "Ag", "Ag", "Ag", "Ag", "Ag", "Ag", "Ag", "Ag", "Ag", "Ag", "Ag", "Ag", "Ag", "Ag", "Ag", "Ag", "Ag", "Ag", "Ag", "Ag", "Ag", "Ag", "Ag", "Ag", "Ag", "Ag", "Ag", "Ag", "Ag", "Ag", "Ag", "Ag", "Ag", "Ag", "Ag", "Ag", "Ag", "Ag", "Ag", "Ag", "Ag", "Ag", "Ag", "Ag", "Ag", "Ag", "Ag", "Ag", "Ag", "Ag", "Ag", "Ag", "Ag", "Ag", "Ag", "Ag", "Ag", "Ag", "Ag", "Ag", "Ag", "Ag", "Ag", "Ag", "Ag", "Ag", "Ag", "Ag", "Ag", "Ag", "Ag", "Ag", "Ag", "Ag", "Ag", "Ag", "Ag", "Ag", "Ag", "Ag", "Ag", "Ag", "Ag", "Ag", "Ag", "Ag", "Ag", "Ir"], "cell": [[8.2096, 0.0, 0.0], [0.0, 9.178612, 0.0], [-2.086607, -0.99435, 21.018016]], "positions": [[4.252563, 8.204897, 16.663843], [6.14464, 0.937406, 17.347557], [4.10878, 2.713803, 18.347129], [4.114099, -0.032192, 19.294267], [6.142776, 1.798382, 20.159919], [6.143867, -0.96346, 21.081332], [2.070262, 1.881727, 0.994324], [4.122235, 3.702609, 1.863408], [4.117301, 0.990549, 2.784617], [2.069841, 2.776849, 3.843555], [2.070759, 0.008519, 4.421641], [4.033706, 1.76767, 15.317627], [6.155649, 3.661875, 14.019266], [2.050091, 0.986124, 13.036193], [4.122164, 2.744395, 12.306899], [4.133319, 0.009397, 11.344035], [2.051275, 1.86768, 10.394209], [4.106808, 3.655481, 9.60999], [4.111071, 0.953719, 8.627507], [6.159337, 2.731346, 7.610968], [2.052473, -0.045158, 7.039035], [4.117007, 1.769293, 5.715833], [6.143241, 3.623348, 16.634076], [-0.023083, 5.447247, 17.289429], [6.145745, 7.229793, 18.371487], [6.1439, 4.554971, 19.271016], [0.018911, 6.378185, 20.11276], [-0.016233, 3.652102, 21.084172], [4.122681, 6.464641, 0.97937], [6.165818, 8.280298, 1.81072], [6.175757, 5.593154, 2.807076], [4.119351, 7.367353, 3.826793], [4.119967, 4.612125, 4.43445], [6.148552, 6.336279, 15.326654], [-0.193818, 8.23562, 13.972963], [4.106902, 5.477493, 13.360942], [6.151161, 7.245681, 12.262486], [6.155812, 4.587496, 11.382113], [4.068837, 6.411949, 10.512042], [6.155773, 8.217629, 9.591953], [6.158816, 5.539925, 8.671647], [0.003665, 7.319918, 7.649942], [4.114201, 4.564603, 7.036302], [6.167836, 6.375041, 5.736504], [-0.170094, 8.207599, 16.661378], [2.039787, 0.952035, 17.575242], [-0.030443, 2.714421, 18.346023], [-0.036437, -0.031354, 19.292579], [2.038562, 1.830047, 20.20898], [2.036624, -0.955005, 21.029483], [6.17667, 1.880144, 0.996645], [0.018332, 3.698592, 1.839013], [0.021736, 0.994691, 2.79701], [6.170258, 2.779844, 3.83572], [6.171316, 0.011868, 4.397689], [0.053194, 1.768009, 15.31418], [2.048216, 3.620144, 14.001818], [6.152884, 0.98245, 13.286724], [-0.021706, 2.744164, 12.304401], [-0.03291, 0.008936, 11.344513], [6.156322, 1.835997, 10.453064], [-0.003339, 3.656632, 9.604817], [-0.0059, 0.952625, 8.628965], [2.053217, 2.737972, 7.581967], [6.157353, -0.041469, 7.007513], [0.00361, 1.76743, 5.717537], [2.039647, 3.598806, 16.644558], [4.103249, 5.446619, 17.290684], [2.039825, 7.291716, 18.175391], [2.038302, 4.576156, 19.244041], [4.058054, 6.377471, 20.109414], [4.091428, 3.652487, 21.085458], [0.01914, 6.475169, 0.971512], [2.079814, 8.282887, 1.820923], [2.0675, 5.591606, 2.805209], [0.016098, 7.369125, 3.820053], [0.017256, 4.604226, 4.420892], [2.044344, 6.179649, 15.330117], [4.287084, 8.238676, 13.975494], [-0.010408, 5.477696, 13.359194], [2.049584, 7.328702, 12.48548], [2.050097, 4.61869, 11.407591], [0.032108, 6.413017, 10.514264], [2.051726, 8.229161, 9.65406], [2.050823, 5.533958, 8.654253], [4.103632, 7.319014, 7.647259], [-0.009061, 4.565884, 7.026272], [2.057429, 6.371256, 5.735642], [2.043805, -0.305843, 15.295617]]}, "relaxed_by_dft_angstrom": {"symbols": ["Ag", "Ag", "Ag", "Ag", "Ag", "Ag", "Ag", "Ag", "Ag", "Ag", "Ag", "Ag", "Ag", "Ag", "Ag", "Ag", "Ag", "Ag", "Ag", "Ag", "Ag", "Ag", "Ag", "Ag", "Ag", "Ag", "Ag", "Ag", "Ag", "Ag", "Ag", "Ag", "Ag", "Ag", "Ag", "Ag", "Ag", "Ag", "Ag", "Ag", "Ag", "Ag", "Ag", "Ag", "Ag", "Ag", "Ag", "Ag", "Ag", "Ag", "Ag", "Ag", "Ag", "Ag", "Ag", "Ag", "Ag", "Ag", "Ag", "Ag", "Ag", "Ag", "Ag", "Ag", "Ag", "Ag", "Ag", "Ag", "Ag", "Ag", "Ag", "Ag", "Ag", "Ag", "Ag", "Ag", "Ag", "Ag", "Ag", "Ag", "Ag", "Ag", "Ag", "Ag", "Ag", "Ag", "Ag", "Ag", "Ir"], "cell": [[8.2096, 0.0, 0.0], [0.0, 9.178612, 0.0], [-2.086607, -0.99435, 21.018016]], "positions": [[4.256923, 8.194072, 16.666185], [6.14511, 0.931946, 17.333718], [4.109029, 2.707319, 18.34053], [4.117975, -0.034426, 19.291567], [6.141667, 1.796789, 20.15839], [6.143462, -0.962271, 21.086811], [2.069936, 1.884361, 0.999528], [4.122811, 3.704594, 1.864788], [4.117764, 0.997284, 2.788884], [2.070299, 2.786869, 3.856571], [2.070121, 0.017168, 4.424683], [4.053268, 1.777407, 15.316602], [6.154515, 3.66221, 14.019961], [2.050336, 0.985495, 13.03031], [4.122337, 2.741717, 12.306582], [4.13646, 0.00637, 11.346092], [2.050482, 1.85999, 10.390186], [4.102527, 3.651798, 9.607696], [4.11057, 0.956675, 8.6253], [6.1597, 2.739331, 7.605777], [2.052921, -0.040487, 7.036617], [4.120039, 1.781527, 5.717988], [6.143937, 3.621657, 16.631989], [-0.019596, 5.438781, 17.280486], [6.145709, 7.222183, 18.37477], [6.143946, 4.549912, 19.274662], [0.018772, 6.37711, 20.112194], [-0.014564, 3.647804, 21.086662], [4.12307, 6.464889, 0.982518], [6.165072, 8.281891, 1.813881], [6.176402, 5.597095, 2.809117], [4.11935, 7.378862, 3.831624], [4.12013, 4.622509, 4.436904], [6.148429, 6.319489, 15.328859], [-0.207288, 8.225154, 13.975404], [4.104431, 5.471015, 13.365916], [6.152506, 7.238395, 12.25455], [6.15497, 4.582331, 11.374834], [4.068551, 6.410308, 10.508756], [6.155425, 8.217246, 9.590222], [6.15827, 5.540611, 8.668381], [0.003318, 7.327065, 7.640769], [4.115048, 4.571572, 7.033047], [6.168387, 6.395221, 5.73537], [-0.172934, 8.196846, 16.666212], [2.037201, 0.943447, 17.577313], [-0.031881, 2.708395, 18.342281], [-0.041807, -0.033717, 19.292175], [2.037441, 1.824527, 20.207597], [2.03616, -0.956056, 21.032827], [6.176143, 1.882916, 0.998118], [0.017904, 3.699686, 1.841185], [0.020956, 1.002074, 2.802677], [6.170583, 2.788838, 3.847437], [6.172146, 0.019189, 4.403194], [0.034787, 1.776011, 15.317267], [2.04853, 3.61403, 14.004878], [6.153501, 0.980225, 13.295426], [-0.022443, 2.741964, 12.306419], [-0.036537, 0.005984, 11.346892], [6.156734, 1.833597, 10.4521], [0.000525, 3.652216, 9.602404], [-0.005682, 0.955155, 8.625446], [2.053687, 2.74618, 7.569392], [6.157606, -0.034292, 7.007194], [0.00311, 1.780872, 5.71693], [2.040606, 3.590254, 16.643162], [4.099842, 5.43754, 17.283241], [2.039548, 7.284937, 18.180076], [2.036974, 4.569468, 19.246901], [4.057473, 6.376698, 20.109357], [4.088811, 3.648565, 21.086565], [0.018579, 6.476329, 0.973551], [2.080226, 8.283484, 1.823522], [2.066602, 5.59716, 2.808451], [0.017014, 7.380327, 3.826604], [0.017835, 4.613995, 4.424698], [2.045821, 6.163555, 15.331566], [4.299991, 8.228066, 13.975531], [-0.006543, 5.47076, 13.363617], [2.048231, 7.327699, 12.486537], [2.050588, 4.614862, 11.403611], [0.032288, 6.410512, 10.509542], [2.05151, 8.226687, 9.655339], [2.051124, 5.53561, 8.649508], [4.104585, 7.326161, 7.634381], [-0.008791, 4.574228, 7.023916], [2.057564, 6.387968, 5.736654], [2.04441, -0.312129, 15.289319]]}}, {"cell": "clean Σ9(221) tilt boundary", "dft_version": "0.2.0", "k_mesh": [4, 4, 2], "energy_eV": -729973.9654584253, "stress_GPa": [[0.9094, 0.0, -0.0], [0.0, -0.1898, 0.0012], [-0.0, 0.0012, -0.1653]], "total_site_moment_bohr_magnetons": 0.0, "start_made_by": "relaxation in the learned potential PET-OMat", "start_angstrom": {"symbols": ["Ag", "Ag", "Ag", "Ag", "Ag", "Ag", "Ag", "Ag", "Ag", "Ag", "Ag", "Ag", "Ag", "Ag", "Ag", "Ag", "Ag", "Ag", "Ag", "Ag", "Ag", "Ag", "Ag", "Ag", "Ag", "Ag", "Ag", "Ag", "Ag", "Ag", "Ag", "Ag", "Ag", "Ag", "Ag", "Ag", "Ag", "Ag", "Ag", "Ag", "Ag", "Ag", "Ag", "Ag", "Ag", "Ag", "Ag", "Ag", "Ag", "Ag", "Ag", "Ag", "Ag", "Ag", "Ag", "Ag", "Ag", "Ag", "Ag", "Ag", "Ag", "Ag", "Ag", "Ag", "Ag", "Ag", "Ag", "Ag", "Ag", "Ag", "Ag", "Ag", "Ag", "Ag", "Ag", "Ag", "Ag", "Ag", "Ag", "Ag", "Ag", "Ag", "Ag", "Ag", "Ag", "Ag", "Ag", "Ag", "Ag", "Ag", "Ag", "Ag", "Ag", "Ag", "Ag", "Ag"], "cell": [[8.707596, 0.0, -0.0], [-0.0, 8.707596, -0.0], [0.0, -0.87076, 22.539511]], "positions": [[0.721107, 5.164327, 16.982692], [2.172373, 0.85327, 18.207372], [0.721107, 3.188183, 18.85959], [2.172373, 5.669962, 19.395938], [0.721107, -0.659623, 20.12996], [2.172373, 1.745143, 20.911504], [0.721107, 4.210205, 21.51801], [2.172373, 6.636723, 22.15543], [0.721107, 1.18628, 0.41057], [2.172373, 3.612797, 1.04799], [0.721107, 6.07786, 1.654497], [2.172373, 8.482626, 2.43604], [0.721107, 2.153041, 3.170062], [2.172373, 4.634819, 3.706411], [0.721107, 6.969732, 4.358628], [2.172373, 2.658675, 5.583309], [2.172373, 7.520952, 16.382705], [0.721107, 1.277627, 15.784224], [2.172373, 3.648886, 15.05628], [0.721107, 6.07953, 14.312937], [2.172373, -0.187838, 13.683051], [0.721107, 2.218915, 13.018023], [2.172373, 4.634779, 12.289835], [0.721107, 7.057175, 11.613167], [2.172373, 0.765828, 10.952833], [0.721107, 3.188224, 10.276165], [2.172373, 5.604088, 9.547977], [0.721107, 8.010841, 8.882949], [2.172373, 1.743473, 8.253064], [0.721107, 4.174116, 7.50972], [2.172373, 6.545376, 6.781776], [0.721107, 0.302051, 6.183296], [3.623639, 5.164327, 16.982692], [5.074905, 0.85327, 18.207372], [3.623639, 3.188183, 18.85959], [5.074905, 5.669962, 19.395938], [3.623639, -0.659623, 20.12996], [5.074905, 1.745143, 20.911504], [3.623639, 4.210205, 21.51801], [5.074905, 6.636723, 22.15543], [3.623639, 1.18628, 0.41057], [5.074905, 3.612797, 1.04799], [3.623639, 6.07786, 1.654497], [5.074905, 8.482626, 2.43604], [3.623639, 2.153041, 3.170062], [5.074905, 4.634819, 3.706411], [3.623639, 6.969732, 4.358628], [5.074905, 2.658675, 5.583309], [5.074905, 7.520952, 16.382705], [3.623639, 1.277627, 15.784224], [5.074905, 3.648886, 15.05628], [3.623639, 6.07953, 14.312937], [5.074905, -0.187838, 13.683051], [3.623639, 2.218915, 13.018023], [5.074905, 4.634779, 12.289835], [3.623639, 7.057175, 11.613167], [5.074905, 0.765828, 10.952833], [3.623639, 3.188224, 10.276165], [5.074905, 5.604088, 9.547977], [3.623639, 8.010841, 8.882949], [5.074905, 1.743473, 8.253064], [3.623639, 4.174116, 7.50972], [5.074905, 6.545376, 6.781776], [3.623639, 0.302051, 6.183296], [6.526171, 5.164327, 16.982692], [7.977437, 0.85327, 18.207372], [6.526171, 3.188183, 18.85959], [7.977437, 5.669962, 19.395938], [6.526171, -0.659623, 20.12996], [7.977437, 1.745143, 20.911504], [6.526171, 4.210205, 21.51801], [7.977437, 6.636723, 22.15543], [6.526171, 1.18628, 0.41057], [7.977437, 3.612797, 1.04799], [6.526171, 6.07786, 1.654497], [7.977437, 8.482626, 2.43604], [6.526171, 2.153041, 3.170062], [7.977437, 4.634819, 3.706411], [6.526171, 6.969732, 4.358628], [7.977437, 2.658675, 5.583309], [7.977437, 7.520952, 16.382705], [6.526171, 1.277627, 15.784224], [7.977437, 3.648886, 15.05628], [6.526171, 6.07953, 14.312937], [7.977437, -0.187838, 13.683051], [6.526171, 2.218915, 13.018023], [7.977437, 4.634779, 12.289835], [6.526171, 7.057175, 11.613167], [7.977437, 0.765828, 10.952833], [6.526171, 3.188224, 10.276165], [7.977437, 5.604088, 9.547977], [6.526171, 8.010841, 8.882949], [7.977437, 1.743473, 8.253064], [6.526171, 4.174116, 7.50972], [7.977437, 6.545376, 6.781776], [6.526171, 0.302051, 6.183296]]}, "relaxed_by_dft_angstrom": {"symbols": ["Ag", "Ag", "Ag", "Ag", "Ag", "Ag", "Ag", "Ag", "Ag", "Ag", "Ag", "Ag", "Ag", "Ag", "Ag", "Ag", "Ag", "Ag", "Ag", "Ag", "Ag", "Ag", "Ag", "Ag", "Ag", "Ag", "Ag", "Ag", "Ag", "Ag", "Ag", "Ag", "Ag", "Ag", "Ag", "Ag", "Ag", "Ag", "Ag", "Ag", "Ag", "Ag", "Ag", "Ag", "Ag", "Ag", "Ag", "Ag", "Ag", "Ag", "Ag", "Ag", "Ag", "Ag", "Ag", "Ag", "Ag", "Ag", "Ag", "Ag", "Ag", "Ag", "Ag", "Ag", "Ag", "Ag", "Ag", "Ag", "Ag", "Ag", "Ag", "Ag", "Ag", "Ag", "Ag", "Ag", "Ag", "Ag", "Ag", "Ag", "Ag", "Ag", "Ag", "Ag", "Ag", "Ag", "Ag", "Ag", "Ag", "Ag", "Ag", "Ag", "Ag", "Ag", "Ag", "Ag"], "cell": [[8.707596, 0.0, 0.0], [0.0, 8.707596, 0.0], [0.0, -0.87076, 22.539511]], "positions": [[0.721107, 5.164327, 16.982692], [2.172373, 0.85327, 18.207372], [0.721107, 3.188183, 18.85959], [2.172373, 5.669962, 19.395938], [0.721107, -0.659623, 20.12996], [2.172373, 1.745143, 20.911504], [0.721107, 4.210205, 21.51801], [2.172373, 6.636723, 22.15543], [0.721107, 1.18628, 0.41057], [2.172373, 3.612797, 1.04799], [0.721107, 6.07786, 1.654497], [2.172373, 8.482626, 2.43604], [0.721107, 2.153041, 3.170062], [2.172373, 4.634819, 3.706411], [0.721107, 6.969732, 4.358628], [2.172373, 2.658675, 5.583309], [2.172373, 7.520952, 16.382705], [0.721107, 1.277627, 15.784224], [2.172373, 3.648886, 15.05628], [0.721107, 6.07953, 14.312937], [2.172373, -0.187838, 13.683051], [0.721107, 2.218915, 13.018023], [2.172373, 4.634779, 12.289835], [0.721107, 7.057175, 11.613167], [2.172373, 0.765828, 10.952833], [0.721107, 3.188224, 10.276165], [2.172373, 5.604088, 9.547977], [0.721107, 8.010841, 8.882949], [2.172373, 1.743473, 8.253064], [0.721107, 4.174116, 7.50972], [2.172373, 6.545376, 6.781776], [0.721107, 0.302051, 6.183296], [3.623639, 5.164327, 16.982692], [5.074905, 0.85327, 18.207372], [3.623639, 3.188183, 18.85959], [5.074905, 5.669962, 19.395938], [3.623639, -0.659623, 20.12996], [5.074905, 1.745143, 20.911504], [3.623639, 4.210205, 21.51801], [5.074905, 6.636723, 22.15543], [3.623639, 1.18628, 0.41057], [5.074905, 3.612797, 1.04799], [3.623639, 6.07786, 1.654497], [5.074905, 8.482626, 2.43604], [3.623639, 2.153041, 3.170062], [5.074905, 4.634819, 3.706411], [3.623639, 6.969732, 4.358628], [5.074905, 2.658675, 5.583309], [5.074905, 7.520952, 16.382705], [3.623639, 1.277627, 15.784224], [5.074905, 3.648886, 15.05628], [3.623639, 6.07953, 14.312937], [5.074905, -0.187838, 13.683051], [3.623639, 2.218915, 13.018023], [5.074905, 4.634779, 12.289835], [3.623639, 7.057175, 11.613167], [5.074905, 0.765828, 10.952833], [3.623639, 3.188224, 10.276165], [5.074905, 5.604088, 9.547977], [3.623639, 8.010841, 8.882949], [5.074905, 1.743473, 8.253064], [3.623639, 4.174116, 7.50972], [5.074905, 6.545376, 6.781776], [3.623639, 0.302051, 6.183296], [6.526171, 5.164327, 16.982692], [7.977437, 0.85327, 18.207372], [6.526171, 3.188183, 18.85959], [7.977437, 5.669962, 19.395938], [6.526171, -0.659623, 20.12996], [7.977437, 1.745143, 20.911504], [6.526171, 4.210205, 21.51801], [7.977437, 6.636723, 22.15543], [6.526171, 1.18628, 0.41057], [7.977437, 3.612797, 1.04799], [6.526171, 6.07786, 1.654497], [7.977437, 8.482626, 2.43604], [6.526171, 2.153041, 3.170062], [7.977437, 4.634819, 3.706411], [6.526171, 6.969732, 4.358628], [7.977437, 2.658675, 5.583309], [7.977437, 7.520952, 16.382705], [6.526171, 1.277627, 15.784224], [7.977437, 3.648886, 15.05628], [6.526171, 6.07953, 14.312937], [7.977437, -0.187838, 13.683051], [6.526171, 2.218915, 13.018023], [7.977437, 4.634779, 12.289835], [6.526171, 7.057175, 11.613167], [7.977437, 0.765828, 10.952833], [6.526171, 3.188224, 10.276165], [7.977437, 5.604088, 9.547977], [6.526171, 8.010841, 8.882949], [7.977437, 1.743473, 8.253064], [6.526171, 4.174116, 7.50972], [7.977437, 6.545376, 6.781776], [6.526171, 0.302051, 6.183296]]}}, {"cell": "Σ9(221) tilt boundary with one Ir", "site": "in place of one Ag, 0.0 Å from site 8, with like sites only 2.90 Å apart, 12 neighbours at 2.79–2.88 Å and the next at 4.06", "energy_from_the_grain_eV": -0.01, "k_mesh": [4, 4, 2], "energy_eV": -734317.4427123141, "stress_GPa": [[1.0743, -0.0, -0.0], [-0.0, 0.1122, 0.0251], [-0.0, 0.0251, 0.2058]], "total_site_moment_bohr_magnetons": 0.0, "start_made_by": "relaxation in the learned potential PET-OMat", "start_angstrom": {"symbols": ["Ag", "Ag", "Ag", "Ag", "Ag", "Ag", "Ag", "Ag", "Ag", "Ag", "Ag", "Ag", "Ag", "Ag", "Ag", "Ag", "Ag", "Ag", "Ag", "Ag", "Ag", "Ag", "Ag", "Ag", "Ag", "Ag", "Ag", "Ag", "Ag", "Ag", "Ag", "Ag", "Ag", "Ag", "Ag", "Ag", "Ag", "Ag", "Ag", "Ag", "Ag", "Ag", "Ag", "Ag", "Ag", "Ag", "Ag", "Ag", "Ag", "Ag", "Ag", "Ag", "Ag", "Ag", "Ag", "Ag", "Ag", "Ag", "Ag", "Ag", "Ag", "Ag", "Ag", "Ag", "Ag", "Ag", "Ag", "Ag", "Ag", "Ag", "Ag", "Ag", "Ag", "Ag", "Ag", "Ag", "Ag", "Ag", "Ag", "Ag", "Ag", "Ag", "Ag", "Ag", "Ag", "Ag", "Ag", "Ag", "Ag", "Ag", "Ag", "Ag", "Ir", "Ag", "Ag", "Ag"], "cell": [[8.707596, 0.0, 0.0], [0.0, 8.707596, 0.0], [0.0, -0.87076, 22.539511]], "positions": [[0.721591, 5.165263, 16.97972], [2.173319, 0.864295, 18.207575], [0.721542, 3.199071, 18.868343], [2.172397, 5.682673, 19.396054], [0.722277, -0.646734, 20.135375], [2.17355, 1.758015, 20.917197], [0.721922, 4.225335, 21.526808], [2.172944, 6.650393, 22.164191], [0.722538, 1.204244, 0.416954], [2.173947, 3.633412, 1.055665], [0.720751, 6.093337, 1.672217], [2.172341, 8.501999, 2.445507], [0.716485, 2.175235, 3.176046], [2.171271, 4.649156, 3.72792], [0.724996, 7.002644, 4.373457], [2.18021, 2.639851, 5.578942], [2.174006, 7.5232, 16.383935], [0.721357, 1.279431, 15.781011], [2.173341, 3.650359, 15.050995], [0.722798, 6.080232, 14.308121], [2.172258, -0.190198, 13.685333], [0.723366, 2.220038, 13.01281], [2.166176, 4.626079, 12.270546], [0.723736, 7.058707, 11.612477], [2.182613, 0.762681, 10.964458], [0.704752, 3.165212, 10.252339], [2.163258, 5.611502, 9.539359], [0.700305, 8.038726, 8.890092], [2.151484, 1.732169, 8.260228], [0.705578, 4.120611, 7.536674], [2.162901, 6.518376, 6.790426], [0.695356, 0.298015, 6.248072], [3.624583, 5.165414, 16.981026], [5.075848, 0.864295, 18.207575], [3.624583, 3.198969, 18.869287], [5.07677, 5.682673, 19.396054], [3.624583, -0.647308, 20.135134], [5.075617, 1.758015, 20.917197], [3.624583, 4.227713, 21.524694], [5.076222, 6.650393, 22.164191], [3.624583, 1.202184, 0.416911], [5.07522, 3.633412, 1.055665], [3.624583, 6.093999, 1.669571], [5.076826, 8.501999, 2.445507], [3.624583, 2.172514, 3.169387], [5.077895, 4.649156, 3.72792], [3.624583, 6.986591, 4.371862], [5.068956, 2.639851, 5.578942], [5.075161, 7.5232, 16.383935], [3.624583, 1.277999, 15.781285], [5.075825, 3.650359, 15.050995], [3.624583, 6.073535, 14.305342], [5.076909, -0.190198, 13.685333], [3.624583, 2.221409, 13.015711], [5.082991, 4.626079, 12.270546], [3.624583, 7.049735, 11.611318], [5.066553, 0.762681, 10.964458], [3.624583, 3.188858, 10.26658], [5.085908, 5.611502, 9.539359], [3.624583, 8.009568, 8.889823], [5.097682, 1.732169, 8.260228], [3.624583, 4.155335, 7.510786], [5.086265, 6.518376, 6.790426], [3.624583, 0.289724, 6.206901], [6.527575, 5.165263, 16.97972], [7.978381, 0.862678, 18.207042], [6.527624, 3.199071, 18.868343], [7.978381, 5.683915, 19.395575], [6.526889, -0.646734, 20.135375], [7.978381, 1.757959, 20.918843], [6.527245, 4.225335, 21.526808], [7.978381, 6.650051, 22.16291], [6.526629, 1.204244, 0.416954], [7.978381, 3.634869, 1.060807], [6.528416, 6.093337, 1.672217], [7.978381, 8.500004, 2.439359], [6.532681, 2.175235, 3.176046], [7.978381, 4.644351, 3.74646], [6.52417, 7.002644, 4.373457], [7.978381, 2.632246, 5.614095], [7.978381, 7.525194, 16.378417], [6.52781, 1.279431, 15.781011], [7.978381, 3.651793, 15.048563], [6.526368, 6.080232, 14.308121], [7.978381, -0.182457, 13.669024], [6.5258, 2.220038, 13.01281], [7.978381, 4.634586, 12.280852], [6.52543, 7.058707, 11.612477], [7.978381, 0.776949, 10.932514], [6.544415, 3.165212, 10.252339], [7.978381, 5.613786, 9.551812], [6.548861, 8.038726, 8.890092], [7.978381, 1.74427, 8.265712], [6.543588, 4.120611, 7.536674], [7.978381, 6.495093, 6.781497], [6.55381, 0.298015, 6.248072]]}, "relaxed_by_dft_angstrom": {"symbols": ["Ag", "Ag", "Ag", "Ag", "Ag", "Ag", "Ag", "Ag", "Ag", "Ag", "Ag", "Ag", "Ag", "Ag", "Ag", "Ag", "Ag", "Ag", "Ag", "Ag", "Ag", "Ag", "Ag", "Ag", "Ag", "Ag", "Ag", "Ag", "Ag", "Ag", "Ag", "Ag", "Ag", "Ag", "Ag", "Ag", "Ag", "Ag", "Ag", "Ag", "Ag", "Ag", "Ag", "Ag", "Ag", "Ag", "Ag", "Ag", "Ag", "Ag", "Ag", "Ag", "Ag", "Ag", "Ag", "Ag", "Ag", "Ag", "Ag", "Ag", "Ag", "Ag", "Ag", "Ag", "Ag", "Ag", "Ag", "Ag", "Ag", "Ag", "Ag", "Ag", "Ag", "Ag", "Ag", "Ag", "Ag", "Ag", "Ag", "Ag", "Ag", "Ag", "Ag", "Ag", "Ag", "Ag", "Ag", "Ag", "Ag", "Ag", "Ag", "Ag", "Ir", "Ag", "Ag", "Ag"], "cell": [[8.707596, 0.0, 0.0], [0.0, 8.707596, 0.0], [0.0, -0.87076, 22.539511]], "positions": [[0.722141, 5.170094, 16.978816], [2.173033, 0.867011, 18.211263], [0.721793, 3.203402, 18.855866], [2.172507, 5.695657, 19.393659], [0.722955, -0.64975, 20.131934], [2.172853, 1.761877, 20.913448], [0.722309, 4.228611, 21.521621], [2.174002, 6.650816, 22.171817], [0.720757, 1.203793, 0.411693], [2.172782, 3.631072, 1.061541], [0.720271, 6.088239, 1.675948], [2.172888, 8.50749, 2.449658], [0.716985, 2.16555, 3.181565], [2.172633, 4.647335, 3.742268], [0.725877, 6.998839, 4.367115], [2.180089, 2.637801, 5.581662], [2.175839, 7.526629, 16.395349], [0.720961, 1.284008, 15.78572], [2.172823, 3.647299, 15.05984], [0.721043, 6.082549, 14.310168], [2.173499, -0.187245, 13.690357], [0.723703, 2.219761, 13.008378], [2.166019, 4.624284, 12.275983], [0.723291, 7.05894, 11.610685], [2.182447, 0.759576, 10.962669], [0.704554, 3.164285, 10.249451], [2.163606, 5.60568, 9.540443], [0.699726, 8.032003, 8.882164], [2.150865, 1.730354, 8.258036], [0.70821, 4.128556, 7.527734], [2.163205, 6.513881, 6.784802], [0.696941, 0.295935, 6.232711], [3.624583, 5.168258, 16.980337], [5.076133, 0.867011, 18.211263], [3.624583, 3.203884, 18.858558], [5.076659, 5.695657, 19.393659], [3.624583, -0.648817, 20.131916], [5.076313, 1.761877, 20.913448], [3.624583, 4.228982, 21.521074], [5.075164, 6.650816, 22.171817], [3.624583, 1.204338, 0.412475], [5.076385, 3.631072, 1.061541], [3.624583, 6.09055, 1.675095], [5.076279, 8.50749, 2.449658], [3.624583, 2.166655, 3.171667], [5.076533, 4.647335, 3.742268], [3.624583, 6.98763, 4.368918], [5.069078, 2.637801, 5.581662], [5.073327, 7.526629, 16.395349], [3.624583, 1.286385, 15.787281], [5.076343, 3.647299, 15.05984], [3.624583, 6.0758, 14.309329], [5.075667, -0.187245, 13.690357], [3.624583, 2.225302, 13.013881], [5.083148, 4.624284, 12.275983], [3.624583, 7.046983, 11.611028], [5.066719, 0.759576, 10.962669], [3.624583, 3.184178, 10.259511], [5.08556, 5.60568, 9.540443], [3.624583, 8.009254, 8.883355], [5.098301, 1.730354, 8.258036], [3.624583, 4.156259, 7.504933], [5.085961, 6.513881, 6.784802], [3.624583, 0.289284, 6.200983], [6.527025, 5.170094, 16.978816], [7.978381, 0.862426, 18.212207], [6.527374, 3.203402, 18.855866], [7.978381, 5.693789, 19.392833], [6.526211, -0.64975, 20.131934], [7.978381, 1.76369, 20.913264], [6.526858, 4.228611, 21.521621], [7.978381, 6.65051, 22.168076], [6.528409, 1.203793, 0.411693], [7.978381, 3.632004, 1.065258], [6.528895, 6.088239, 1.675948], [7.978381, 8.501792, 2.445174], [6.532182, 2.16555, 3.181565], [7.978381, 4.642273, 3.75904], [6.523289, 6.998839, 4.367115], [7.978381, 2.635956, 5.615535], [7.978381, 7.527729, 16.391317], [6.528205, 1.284008, 15.78572], [7.978381, 3.645501, 15.060822], [6.528123, 6.082549, 14.310168], [7.978381, -0.181338, 13.675031], [6.525464, 2.219761, 13.008378], [7.978381, 4.627122, 12.284651], [6.525875, 7.05894, 11.610685], [7.978381, 0.771904, 10.932025], [6.544612, 3.164285, 10.249451], [7.978381, 5.614224, 9.551366], [6.54944, 8.032003, 8.882164], [7.978381, 1.742672, 8.260868], [6.540957, 4.128556, 7.527734], [7.978381, 6.484342, 6.77026], [6.552226, 0.295935, 6.232711]]}}, {"cell": "Σ9(221) tilt boundary with one Ir", "site": "in place of one Ag, 0.0 Å from site 10, with like sites only 2.90 Å apart, 12 neighbours at 2.82–2.89 Å and the next at 4.08", "energy_from_the_grain_eV": 0.094, "k_mesh": [4, 4, 2], "energy_eV": -734317.3373467387, "stress_GPa": [[1.0572, -0.0, -0.0], [-0.0, 0.0795, 0.021], [-0.0, 0.021, 0.2344]], "total_site_moment_bohr_magnetons": 0.0, "start_made_by": "relaxation in the learned potential PET-OMat", "start_angstrom": {"symbols": ["Ag", "Ag", "Ag", "Ag", "Ag", "Ag", "Ag", "Ag", "Ag", "Ag", "Ag", "Ag", "Ag", "Ag", "Ag", "Ag", "Ag", "Ag", "Ag", "Ag", "Ag", "Ag", "Ag", "Ag", "Ag", "Ag", "Ag", "Ag", "Ag", "Ag", "Ag", "Ag", "Ag", "Ag", "Ag", "Ag", "Ag", "Ag", "Ag", "Ag", "Ag", "Ag", "Ag", "Ag", "Ag", "Ag", "Ag", "Ag", "Ag", "Ag", "Ag", "Ag", "Ag", "Ag", "Ag", "Ag", "Ag", "Ag", "Ag", "Ag", "Ag", "Ag", "Ag", "Ag", "Ag", "Ag", "Ag", "Ag", "Ag", "Ag", "Ag", "Ag", "Ag", "Ir", "Ag", "Ag", "Ag", "Ag", "Ag", "Ag", "Ag", "Ag", "Ag", "Ag", "Ag", "Ag", "Ag", "Ag", "Ag", "Ag", "Ag", "Ag", "Ag", "Ag", "Ag", "Ag"], "cell": [[8.707596, 0.0, 0.0], [0.0, 8.707596, 0.0], [0.0, -0.87076, 22.539511]], "positions": [[0.72204, 5.176706, 17.002581], [2.172283, 0.859176, 18.214434], [0.723906, 3.198161, 18.87457], [2.165718, 5.664373, 19.435346], [0.722025, -0.644432, 20.144873], [2.183825, 1.754436, 20.911666], [0.701787, 4.200771, 21.554436], [2.162322, 6.659427, 22.180551], [0.703933, 1.238405, 0.419035], [2.153884, 3.632556, 1.05393], [0.704484, 6.049504, 1.661643], [2.158006, 8.487361, 2.425385], [0.705247, 2.212859, 3.116366], [2.191695, 4.648625, 3.737021], [0.720274, 6.973602, 4.354468], [2.167609, 2.629887, 5.566211], [2.172319, 7.530364, 16.383362], [0.720202, 1.281375, 15.791233], [2.174002, 3.656559, 15.072652], [0.721514, 6.080715, 14.3224], [2.173655, -0.187817, 13.683053], [0.722581, 2.221556, 13.026096], [2.172722, 4.6338, 12.29355], [0.721619, 7.052392, 11.614502], [2.17297, 0.763451, 10.956407], [0.721253, 3.184339, 10.276362], [2.17277, 5.594113, 9.540624], [0.721082, 8.003097, 8.884319], [2.172462, 1.738576, 8.255095], [0.722635, 4.161813, 7.495496], [2.173421, 6.533878, 6.774946], [0.718708, 0.292143, 6.187396], [3.624583, 5.186498, 17.004782], [5.076883, 0.859176, 18.214434], [3.624583, 3.197712, 18.867008], [5.083448, 5.664373, 19.435346], [3.624583, -0.659446, 20.140882], [5.065341, 1.754436, 20.911666], [3.624583, 4.224422, 21.534064], [5.086844, 6.659427, 22.180551], [3.624583, 1.207551, 0.416348], [5.095282, 3.632556, 1.05393], [3.624583, 6.085157, 1.666876], [5.09116, 8.487361, 2.425385], [3.624583, 2.152188, 3.1631], [5.057471, 4.648625, 3.737021], [3.624583, 6.998432, 4.35348], [5.081557, 2.629887, 5.566211], [5.076847, 7.530364, 16.383362], [3.624583, 1.280633, 15.788252], [5.075164, 3.656559, 15.072652], [3.624583, 6.080471, 14.319119], [5.075511, -0.187817, 13.683053], [3.624583, 2.222753, 13.025533], [5.076444, 4.6338, 12.29355], [3.624583, 7.051257, 11.611159], [5.076196, 0.763451, 10.956407], [3.624583, 3.185972, 10.277127], [5.076396, 5.594113, 9.540624], [3.624583, 8.002538, 8.886319], [5.076704, 1.738576, 8.255095], [3.624583, 4.157997, 7.494361], [5.075745, 6.533878, 6.774946], [3.624583, 0.293863, 6.201832], [6.527126, 5.176706, 17.002581], [7.978381, 0.869502, 18.23057], [6.52526, 3.198161, 18.87457], [7.978381, 5.682032, 19.419857], [6.527141, -0.644432, 20.144873], [7.978381, 1.775872, 20.945052], [6.547379, 4.200771, 21.554436], [7.978381, 6.661889, 22.17393], [6.545233, 1.238405, 0.419035], [7.978381, 3.629548, 1.0436], [6.544682, 6.049504, 1.661643], [7.978381, 8.485993, 2.439455], [6.543919, 2.212859, 3.116366], [7.978381, 4.63121, 3.678844], [6.528892, 6.973602, 4.354468], [7.978381, 2.647473, 5.56498], [7.978381, 7.531888, 16.396676], [6.528964, 1.281375, 15.791233], [7.978381, 3.656007, 15.068722], [6.527652, 6.080715, 14.3224], [7.978381, -0.18793, 13.687821], [6.526585, 2.221556, 13.026096], [7.978381, 4.633977, 12.294263], [6.527547, 7.052392, 11.614502], [7.978381, 0.764242, 10.956074], [6.527913, 3.184339, 10.276362], [7.978381, 5.594801, 9.543038], [6.528084, 8.003097, 8.884319], [7.978381, 1.738986, 8.249092], [6.526531, 4.161813, 7.495496], [7.978381, 6.531153, 6.774555], [6.530458, 0.292143, 6.187396]]}, "relaxed_by_dft_angstrom": {"symbols": ["Ag", "Ag", "Ag", "Ag", "Ag", "Ag", "Ag", "Ag", "Ag", "Ag", "Ag", "Ag", "Ag", "Ag", "Ag", "Ag", "Ag", "Ag", "Ag", "Ag", "Ag", "Ag", "Ag", "Ag", "Ag", "Ag", "Ag", "Ag", "Ag", "Ag", "Ag", "Ag", "Ag", "Ag", "Ag", "Ag", "Ag", "Ag", "Ag", "Ag", "Ag", "Ag", "Ag", "Ag", "Ag", "Ag", "Ag", "Ag", "Ag", "Ag", "Ag", "Ag", "Ag", "Ag", "Ag", "Ag", "Ag", "Ag", "Ag", "Ag", "Ag", "Ag", "Ag", "Ag", "Ag", "Ag", "Ag", "Ag", "Ag", "Ag", "Ag", "Ag", "Ag", "Ir", "Ag", "Ag", "Ag", "Ag", "Ag", "Ag", "Ag", "Ag", "Ag", "Ag", "Ag", "Ag", "Ag", "Ag", "Ag", "Ag", "Ag", "Ag", "Ag", "Ag", "Ag", "Ag"], "cell": [[8.707596, 0.0, 0.0], [0.0, 8.707596, 0.0], [0.0, -0.87076, 22.539511]], "positions": [[0.7218, 5.176272, 17.005573], [2.172547, 0.863129, 18.219459], [0.722881, 3.200792, 18.875068], [2.16749, 5.675254, 19.43246], [0.721364, -0.647107, 20.142016], [2.18395, 1.756638, 20.909581], [0.702346, 4.204524, 21.55392], [2.164142, 6.65761, 22.185345], [0.705385, 1.234137, 0.417241], [2.152837, 3.630595, 1.057984], [0.704009, 6.051961, 1.663964], [2.160843, 8.493842, 2.432128], [0.705049, 2.202626, 3.119382], [2.190029, 4.646297, 3.742983], [0.719928, 6.971259, 4.347685], [2.166643, 2.628987, 5.563014], [2.172668, 7.53211, 16.400796], [0.719454, 1.28485, 15.797027], [2.174294, 3.653118, 15.08047], [0.722496, 6.083514, 14.328669], [2.174867, -0.185658, 13.690374], [0.723102, 2.223241, 13.024224], [2.1736, 4.633435, 12.297722], [0.721413, 7.052343, 11.617122], [2.173189, 0.761677, 10.953927], [0.722233, 3.18595, 10.270482], [2.173636, 5.591952, 9.541181], [0.720209, 7.999399, 8.877345], [2.17147, 1.733903, 8.248623], [0.723175, 4.165214, 7.485442], [2.172844, 6.528019, 6.766847], [0.717402, 0.290867, 6.172843], [3.624583, 5.188544, 17.002542], [5.076619, 0.863129, 18.219459], [3.624583, 3.202901, 18.856045], [5.081676, 5.675254, 19.43246], [3.624583, -0.664053, 20.134476], [5.065216, 1.756638, 20.909581], [3.624583, 4.222024, 21.53082], [5.085024, 6.65761, 22.185345], [3.624583, 1.208637, 0.410526], [5.096329, 3.630595, 1.057984], [3.624583, 6.079299, 1.666582], [5.088323, 8.493842, 2.432128], [3.624583, 2.149737, 3.1597], [5.059137, 4.646297, 3.742983], [3.624583, 6.992998, 4.346454], [5.082523, 2.628987, 5.563014], [5.076498, 7.53211, 16.400796], [3.624583, 1.288057, 15.796093], [5.074872, 3.653118, 15.08047], [3.624583, 6.085603, 14.320864], [5.074299, -0.185658, 13.690374], [3.624583, 2.224877, 13.023068], [5.075566, 4.633435, 12.297722], [3.624583, 7.052524, 11.609359], [5.075977, 0.761677, 10.953927], [3.624583, 3.184529, 10.269352], [5.07553, 5.591952, 9.541181], [3.624583, 7.999658, 8.874882], [5.077696, 1.733903, 8.248623], [3.624583, 4.159494, 7.482858], [5.076322, 6.528019, 6.766847], [3.624583, 0.292133, 6.184367], [6.527366, 5.176272, 17.005573], [7.978381, 0.871274, 18.23583], [6.526285, 3.200792, 18.875068], [7.978381, 5.686149, 19.42247], [6.527802, -0.647107, 20.142016], [7.978381, 1.777628, 20.946967], [6.54682, 4.204524, 21.55392], [7.978381, 6.667126, 22.179075], [6.543781, 1.234137, 0.417241], [7.978381, 3.629624, 1.051664], [6.545157, 6.051961, 1.663964], [7.978381, 8.489723, 2.444769], [6.544117, 2.202626, 3.119382], [7.978381, 4.631336, 3.690485], [6.529238, 6.971259, 4.347685], [7.978381, 2.647887, 5.560385], [7.978381, 7.533814, 16.409154], [6.529712, 1.28485, 15.797027], [7.978381, 3.650888, 15.082646], [6.52667, 6.083514, 14.328669], [7.978381, -0.18626, 13.691753], [6.526064, 2.223241, 13.024224], [7.978381, 4.6314, 12.303687], [6.527753, 7.052343, 11.617122], [7.978381, 0.765137, 10.953066], [6.526933, 3.18595, 10.270482], [7.978381, 5.591775, 9.546152], [6.528957, 7.999399, 8.877345], [7.978381, 1.736939, 8.243709], [6.525991, 4.165214, 7.485442], [7.978381, 6.525283, 6.765195], [6.531764, 0.290867, 6.172843]]}}, {"cell": "Σ9(221) tilt boundary with one Ir", "site": "in place of one Ag, 0.1 Å from site 4, with like sites only 2.90 Å apart, 11 neighbours at 2.82–2.88 Å and the next at 3.74", "energy_from_the_grain_eV": 0.108, "k_mesh": [4, 4, 2], "energy_eV": -734317.3203420216, "stress_GPa": [[1.0739, -0.0, -0.0], [-0.0, 0.0201, -0.1535], [-0.0, -0.1535, 0.3005]], "total_site_moment_bohr_magnetons": 0.0, "start_made_by": "relaxation in the learned potential PET-OMat", "start_angstrom": {"symbols": ["Ag", "Ag", "Ag", "Ag", "Ag", "Ag", "Ag", "Ag", "Ag", "Ag", "Ag", "Ag", "Ag", "Ag", "Ag", "Ag", "Ag", "Ir", "Ag", "Ag", "Ag", "Ag", "Ag", "Ag", "Ag", "Ag", "Ag", "Ag", "Ag", "Ag", "Ag", "Ag", "Ag", "Ag", "Ag", "Ag", "Ag", "Ag", "Ag", "Ag", "Ag", "Ag", "Ag", "Ag", "Ag", "Ag", "Ag", "Ag", "Ag", "Ag", "Ag", "Ag", "Ag", "Ag", "Ag", "Ag", "Ag", "Ag", "Ag", "Ag", "Ag", "Ag", "Ag", "Ag", "Ag", "Ag", "Ag", "Ag", "Ag", "Ag", "Ag", "Ag", "Ag", "Ag", "Ag", "Ag", "Ag", "Ag", "Ag", "Ag", "Ag", "Ag", "Ag", "Ag", "Ag", "Ag", "Ag", "Ag", "Ag", "Ag", "Ag", "Ag", "Ag", "Ag", "Ag", "Ag"], "cell": [[8.707596, 0.0, 0.0], [0.0, 8.707596, 0.0], [0.0, -0.87076, 22.539511]], "positions": [[0.722051, 5.204509, 17.005068], [2.136148, 0.942064, 18.126232], [0.722051, 3.240019, 18.871122], [2.176569, 5.702201, 19.410706], [0.722051, -0.611815, 20.089466], [2.174736, 1.767924, 20.894146], [0.722051, 4.23523, 21.525848], [2.173546, 6.677395, 22.139247], [0.722051, 1.218475, 0.398538], [2.173242, 3.637331, 1.047145], [0.722051, 6.105261, 1.652387], [2.172394, 8.507301, 2.426299], [0.722051, 2.17449, 3.168922], [2.173495, 4.652394, 3.712977], [0.722051, 6.992179, 4.358178], [2.172723, 2.662377, 5.588608], [2.157687, 7.535827, 16.383508], [0.722051, 1.181088, 15.700154], [2.141749, 3.559574, 15.157717], [0.722051, 6.028637, 14.331422], [2.158563, -0.21412, 13.695125], [0.722051, 2.188696, 13.054508], [2.173722, 4.600733, 12.325872], [0.722051, 7.018238, 11.625357], [2.174685, 0.743603, 10.965724], [0.722051, 3.166378, 10.310419], [2.174964, 5.584806, 9.564344], [0.722051, 7.994463, 8.897861], [2.172805, 1.737099, 8.268954], [0.722051, 4.16555, 7.528353], [2.173565, 6.539094, 6.785859], [0.722051, 0.303311, 6.203793], [3.616199, 5.183504, 16.994189], [5.075849, 0.905187, 18.176658], [3.628632, 3.220944, 18.877607], [5.075849, 5.707669, 19.395559], [3.615634, -0.606536, 20.083543], [5.075849, 1.768504, 20.905333], [3.625112, 4.238854, 21.526223], [5.075849, 6.678745, 22.13215], [3.624976, 1.216518, 0.402269], [5.075849, 3.637823, 1.04837], [3.624229, 6.10684, 1.651079], [5.075849, 8.506022, 2.426802], [3.624291, 2.173853, 3.169679], [5.075849, 4.653462, 3.710675], [3.623697, 6.993282, 4.3564], [5.075849, 2.663125, 5.586918], [5.075849, 7.518141, 16.396764], [3.604785, 1.234404, 15.755214], [5.075849, 3.615901, 15.09745], [3.614504, 6.033623, 14.335268], [5.075849, -0.226034, 13.686194], [3.627774, 2.202034, 13.031713], [5.075849, 4.611865, 12.313135], [3.617907, 7.034445, 11.637037], [5.075849, 0.746184, 10.965829], [3.62346, 3.17438, 10.294697], [5.075849, 5.59247, 9.566137], [3.625473, 7.996065, 8.896052], [5.075849, 1.737737, 8.26689], [3.625578, 4.167091, 7.524508], [5.075849, 6.538223, 6.782293], [3.624511, 0.304321, 6.20117], [6.535499, 5.183504, 16.994189], [8.01555, 0.942064, 18.126232], [6.523066, 3.220944, 18.877607], [7.975129, 5.702201, 19.410706], [6.536064, -0.606536, 20.083543], [7.976962, 1.767924, 20.894146], [6.526586, 4.238854, 21.526223], [7.978153, 6.677395, 22.139247], [6.526722, 1.216518, 0.402269], [7.978456, 3.637331, 1.047145], [6.527469, 6.10684, 1.651079], [7.979304, 8.507301, 2.426299], [6.527407, 2.173853, 3.169679], [7.978204, 4.652394, 3.712977], [6.528001, 6.993282, 4.3564], [7.978975, 2.662377, 5.588608], [7.994011, 7.535827, 16.383508], [6.546914, 1.234404, 15.755214], [8.009949, 3.559574, 15.157717], [6.537195, 6.033623, 14.335268], [7.993135, -0.21412, 13.695125], [6.523924, 2.202034, 13.031713], [7.977977, 4.600733, 12.325872], [6.533791, 7.034445, 11.637037], [7.977013, 0.743603, 10.965724], [6.528238, 3.17438, 10.294697], [7.976734, 5.584806, 9.564344], [6.526225, 7.996065, 8.896052], [7.978893, 1.737099, 8.268954], [6.52612, 4.167091, 7.524508], [7.978133, 6.539094, 6.785859], [6.527187, 0.304321, 6.20117]]}, "relaxed_by_dft_angstrom": {"symbols": ["Ag", "Ag", "Ag", "Ag", "Ag", "Ag", "Ag", "Ag", "Ag", "Ag", "Ag", "Ag", "Ag", "Ag", "Ag", "Ag", "Ag", "Ir", "Ag", "Ag", "Ag", "Ag", "Ag", "Ag", "Ag", "Ag", "Ag", "Ag", "Ag", "Ag", "Ag", "Ag", "Ag", "Ag", "Ag", "Ag", "Ag", "Ag", "Ag", "Ag", "Ag", "Ag", "Ag", "Ag", "Ag", "Ag", "Ag", "Ag", "Ag", "Ag", "Ag", "Ag", "Ag", "Ag", "Ag", "Ag", "Ag", "Ag", "Ag", "Ag", "Ag", "Ag", "Ag", "Ag", "Ag", "Ag", "Ag", "Ag", "Ag", "Ag", "Ag", "Ag", "Ag", "Ag", "Ag", "Ag", "Ag", "Ag", "Ag", "Ag", "Ag", "Ag", "Ag", "Ag", "Ag", "Ag", "Ag", "Ag", "Ag", "Ag", "Ag", "Ag", "Ag", "Ag", "Ag", "Ag"], "cell": [[8.707596, 0.0, 0.0], [0.0, 8.707596, 0.0], [0.0, -0.87076, 22.539511]], "positions": [[0.722051, 5.197883, 16.999655], [2.140971, 0.929877, 18.146295], [0.722051, 3.238544, 18.85894], [2.17649, 5.71484, 19.402701], [0.722051, -0.616437, 20.099424], [2.175612, 1.772894, 20.890709], [0.722051, 4.240706, 21.515989], [2.174776, 6.676579, 22.148381], [0.722051, 1.219479, 0.397516], [2.171781, 3.638587, 1.049724], [0.722051, 6.1034, 1.655045], [2.172816, 8.511534, 2.435319], [0.722051, 2.166263, 3.171454], [2.173225, 4.64801, 3.723949], [0.722051, 6.987392, 4.353616], [2.172114, 2.65744, 5.589098], [2.159807, 7.534293, 16.397259], [0.722051, 1.19539, 15.720539], [2.143353, 3.568558, 15.148022], [0.722051, 6.030656, 14.332466], [2.1562, -0.206811, 13.703132], [0.722051, 2.193954, 13.047201], [2.1744, 4.602118, 12.328318], [0.722051, 7.027411, 11.628268], [2.174971, 0.743103, 10.966829], [0.722051, 3.168418, 10.302323], [2.173508, 5.583279, 9.565814], [0.722051, 7.991469, 8.89002], [2.172077, 1.732233, 8.265095], [0.722051, 4.16833, 7.517948], [2.174172, 6.529678, 6.778612], [0.722051, 0.296969, 6.192008], [3.617633, 5.179013, 16.989232], [5.075849, 0.906295, 18.181399], [3.628044, 3.222959, 18.864497], [5.075849, 5.717676, 19.389663], [3.617869, -0.610883, 20.086038], [5.075849, 1.772483, 20.902355], [3.624793, 4.241392, 21.520047], [5.075849, 6.67659, 22.140759], [3.625, 1.21616, 0.398835], [5.075849, 3.637472, 1.051908], [3.624568, 6.102895, 1.655324], [5.075849, 8.510361, 2.433693], [3.624209, 2.167828, 3.169883], [5.075849, 4.650151, 3.722774], [3.62364, 6.989525, 4.351566], [5.075849, 2.657602, 5.586084], [5.075849, 7.521312, 16.409569], [3.604071, 1.242426, 15.763535], [5.075849, 3.612063, 15.099631], [3.615157, 6.045242, 14.337805], [5.075849, -0.217709, 13.698275], [3.629642, 2.204439, 13.027383], [5.075849, 4.61558, 12.318922], [3.618185, 7.037606, 11.639369], [5.075849, 0.741858, 10.965366], [3.624837, 3.173713, 10.289174], [5.075849, 5.590469, 9.566923], [3.625651, 7.990677, 8.888885], [5.075849, 1.731222, 8.262029], [3.626649, 4.168706, 7.514947], [5.075849, 6.529215, 6.774282], [3.624377, 0.299947, 6.18959], [6.534066, 5.179013, 16.989232], [8.010727, 0.929877, 18.146295], [6.523654, 3.222959, 18.864497], [7.975208, 5.71484, 19.402701], [6.533829, -0.610883, 20.086038], [7.976086, 1.772894, 20.890709], [6.526905, 4.241392, 21.520047], [7.976922, 6.676579, 22.148381], [6.526698, 1.21616, 0.398835], [7.979917, 3.638587, 1.049724], [6.527131, 6.102895, 1.655324], [7.978882, 8.511534, 2.435319], [6.527489, 2.167828, 3.169883], [7.978473, 4.64801, 3.723949], [6.528058, 6.989525, 4.351566], [7.979584, 2.65744, 5.589098], [7.991891, 7.534293, 16.397259], [6.547627, 1.242426, 15.763535], [8.008345, 3.568558, 15.148022], [6.536541, 6.045242, 14.337805], [7.995498, -0.206811, 13.703132], [6.522056, 2.204439, 13.027383], [7.977298, 4.602118, 12.328318], [6.533513, 7.037606, 11.639369], [7.976727, 0.743103, 10.966829], [6.526861, 3.173713, 10.289174], [7.97819, 5.583279, 9.565814], [6.526047, 7.990677, 8.888885], [7.979622, 1.732233, 8.265095], [6.525049, 4.168706, 7.514947], [7.977527, 6.529678, 6.778612], [6.527321, 0.299947, 6.18959]]}}, {"cell": "clean Σ5(100) twist boundary", "dft_version": "0.2.0", "k_mesh": [4, 4, 2], "energy_eV": -760389.0121489483, "stress_GPa": [[1.06, -0.0286, 0.0035], [-0.0286, 1.1029, 0.0017], [0.0035, 0.0017, 0.3469]], "total_site_moment_bohr_magnetons": 0.0, "start_made_by": "relaxation in the learned potential PET-OMat", "start_angstrom": {"symbols": ["Ag", "Ag", "Ag", "Ag", "Ag", "Ag", "Ag", "Ag", "Ag", "Ag", "Ag", "Ag", "Ag", "Ag", "Ag", "Ag", "Ag", "Ag", "Ag", "Ag", "Ag", "Ag", "Ag", "Ag", "Ag", "Ag", "Ag", "Ag", "Ag", "Ag", "Ag", "Ag", "Ag", "Ag", "Ag", "Ag", "Ag", "Ag", "Ag", "Ag", "Ag", "Ag", "Ag", "Ag", "Ag", "Ag", "Ag", "Ag", "Ag", "Ag", "Ag", "Ag", "Ag", "Ag", "Ag", "Ag", "Ag", "Ag", "Ag", "Ag", "Ag", "Ag", "Ag", "Ag", "Ag", "Ag", "Ag", "Ag", "Ag", "Ag", "Ag", "Ag", "Ag", "Ag", "Ag", "Ag", "Ag", "Ag", "Ag", "Ag", "Ag", "Ag", "Ag", "Ag", "Ag", "Ag", "Ag", "Ag", "Ag", "Ag", "Ag", "Ag", "Ag", "Ag", "Ag", "Ag", "Ag", "Ag", "Ag", "Ag"], "cell": [[8.707596, -2.902532, 0.0], [2.902532, 8.707596, 0.0], [2.322026, 1.161013, 21.199068]], "positions": [[11.021211, 4.079211, 16.88076], [5.206446, 4.1582, 17.155065], [5.296016, 6.994522, 17.153913], [2.237293, 1.16633, 17.154943], [11.03289, 1.100667, 17.155405], [12.455213, 5.500447, 19.139728], [6.668747, 5.534104, 19.210138], [9.589259, 2.657854, 19.149111], [3.795747, 2.606174, 19.139265], [3.732892, 5.552141, 19.139755], [-0.008127, 0.016319, 0.010571], [8.709951, 0.014754, 0.010355], [8.705249, 2.922838, 0.026208], [5.210651, 4.075877, 21.194002], [2.883923, 5.822948, 0.010787], [1.460686, 1.498269, 2.080482], [10.183007, 1.446574, 2.080454], [10.120153, 4.392542, 2.080945], [4.32664, 4.340861, 2.071099], [7.247153, 1.464612, 2.010072], [2.894688, 2.919504, 4.33945], [2.883009, 5.898048, 4.064805], [11.678606, 5.832385, 4.065267], [8.619883, 0.004194, 4.066297], [8.709453, 2.840515, 4.065145], [4.288993, 7.327638, 14.664679], [9.570921, -0.274099, 14.938984], [9.044216, 3.734495, 14.664339], [11.366513, 2.102775, 14.664801], [4.868726, 3.152712, 14.665831], [9.279566, 1.719918, 12.680479], [2.859581, 2.92118, 12.670633], [11.018485, 4.080808, 12.609606], [4.670999, 5.236505, 12.680016], [12.765568, 6.440314, 12.679989], [11.311748, 2.048092, 10.610105], [4.931215, 3.218429, 10.609889], [4.352328, 7.274881, 10.625742], [9.563571, -0.276166, 10.594468], [8.984685, 3.780286, 10.610321], [4.636334, 5.278797, 8.539731], [1.150331, 0.558401, 8.540221], [9.2449, 1.762211, 8.540194], [2.897414, 2.917907, 8.610604], [11.056318, 4.077535, 8.549577], [9.626907, -0.328923, 6.555531], [9.047174, 3.846004, 6.554378], [2.549387, 4.89594, 6.555409], [4.871683, 3.26422, 6.555871], [4.344979, 7.272814, 6.281226], [5.216147, 1.176679, 16.88076], [11.01151, 7.060732, 17.155065], [8.198548, 1.189458, 17.153913], [8.042357, 4.068862, 17.154943], [8.130358, 6.905731, 17.155405], [6.650149, 2.597915, 19.139728], [9.571279, -0.27096, 19.210138], [6.686728, 8.462918, 19.149111], [9.600811, 5.508705, 19.139265], [6.635424, -0.252923, 19.139755], [5.796937, 2.918851, 0.010571], [5.807419, 5.819818, 0.010355], [2.900185, 0.020306, 0.026208], [11.015715, 6.978409, 21.194002], [5.786455, 0.017884, 0.010787], [7.26575, 4.400801, 2.080482], [7.280476, 7.251638, 2.080454], [4.315089, 1.49001, 2.080945], [7.229172, -1.464203, 2.071099], [4.344621, 7.269675, 2.010072], [8.699752, 5.822036, 4.33945], [5.785541, 0.092984, 4.064805], [5.873543, 2.929853, 4.065267], [5.717351, 5.809258, 4.066297], [2.904389, -0.062016, 4.065145], [7.191525, 1.522574, 14.664679], [6.668389, 5.530965, 14.938984], [3.239152, 0.831964, 14.664339], [8.463981, 7.907839, 14.664801], [10.673789, 6.055243, 14.665831], [6.377034, 7.524982, 12.680479], [8.664645, 5.823712, 12.670633], [5.213421, 1.178276, 12.609606], [7.573531, -0.568559, 12.680016], [6.960504, 3.537782, 12.679989], [5.506684, -0.85444, 10.610105], [10.736278, 6.120961, 10.609889], [7.25486, 1.469817, 10.625742], [6.661039, 5.528898, 10.594468], [3.179621, 0.877754, 10.610321], [7.538866, -0.526266, 8.539731], [6.955395, 3.460933, 8.540221], [6.342368, 7.567275, 8.540194], [8.702478, 5.820439, 8.610604], [5.251254, 1.175003, 8.549577], [6.724375, 5.476141, 6.555531], [3.24211, 0.943472, 6.554378], [5.451919, -0.909124, 6.555409], [10.676747, 6.166752, 6.555871], [7.247511, 1.46775, 6.281226]]}, "relaxed_by_dft_angstrom": {"symbols": ["Ag", "Ag", "Ag", "Ag", "Ag", "Ag", "Ag", "Ag", "Ag", "Ag", "Ag", "Ag", "Ag", "Ag", "Ag", "Ag", "Ag", "Ag", "Ag", "Ag", "Ag", "Ag", "Ag", "Ag", "Ag", "Ag", "Ag", "Ag", "Ag", "Ag", "Ag", "Ag", "Ag", "Ag", "Ag", "Ag", "Ag", "Ag", "Ag", "Ag", "Ag", "Ag", "Ag", "Ag", "Ag", "Ag", "Ag", "Ag", "Ag", "Ag", "Ag", "Ag", "Ag", "Ag", "Ag", "Ag", "Ag", "Ag", "Ag", "Ag", "Ag", "Ag", "Ag", "Ag", "Ag", "Ag", "Ag", "Ag", "Ag", "Ag", "Ag", "Ag", "Ag", "Ag", "Ag", "Ag", "Ag", "Ag", "Ag", "Ag", "Ag", "Ag", "Ag", "Ag", "Ag", "Ag", "Ag", "Ag", "Ag", "Ag", "Ag", "Ag", "Ag", "Ag", "Ag", "Ag", "Ag", "Ag", "Ag", "Ag"], "cell": [[8.707596, -2.902532, 0.0], [2.902532, 8.707596, 0.0], [2.322026, 1.161013, 21.199068]], "positions": [[11.021211, 4.079211, 16.88076], [5.206446, 4.1582, 17.155065], [5.296016, 6.994522, 17.153913], [2.237293, 1.16633, 17.154943], [11.03289, 1.100667, 17.155405], [12.455213, 5.500447, 19.139728], [6.668747, 5.534104, 19.210138], [9.58926, 2.657854, 19.149111], [3.795747, 2.606173, 19.139265], [3.732892, 5.552141, 19.139755], [-0.008127, 0.016319, 0.010571], [8.709951, 0.014754, 0.010355], [8.705249, 2.922838, 0.026208], [5.210651, 4.075877, 21.194002], [2.883923, 5.822948, 0.010787], [1.460686, 1.498269, 2.080482], [10.183007, 1.446574, 2.080455], [10.120153, 4.392542, 2.080945], [4.32664, 4.340861, 2.071099], [7.247153, 1.464611, 2.010072], [2.894688, 2.919504, 4.33945], [2.883009, 5.898048, 4.064805], [11.678607, 5.832385, 4.065267], [8.619883, 0.004194, 4.066297], [8.709453, 2.840515, 4.065145], [4.288993, 7.327638, 14.664679], [9.570921, -0.274099, 14.938984], [9.044217, 3.734495, 14.664339], [11.366513, 2.102775, 14.664801], [4.868726, 3.152711, 14.665831], [9.279566, 1.719918, 12.680479], [2.859581, 2.92118, 12.670633], [11.018485, 4.080808, 12.609606], [4.670999, 5.236505, 12.680016], [12.765568, 6.440314, 12.679989], [11.311748, 2.048092, 10.610105], [4.931215, 3.218429, 10.609889], [4.352328, 7.274881, 10.625742], [9.563571, -0.276166, 10.594468], [8.984685, 3.780286, 10.610321], [4.636334, 5.278797, 8.539731], [1.150331, 0.558401, 8.540221], [9.2449, 1.762211, 8.540194], [2.897414, 2.917907, 8.610604], [11.056318, 4.077535, 8.549577], [9.626907, -0.328923, 6.555531], [9.047174, 3.846004, 6.554379], [2.549387, 4.89594, 6.555409], [4.871683, 3.26422, 6.555871], [4.344979, 7.272814, 6.281226], [5.216147, 1.176679, 16.88076], [11.01151, 7.060732, 17.155065], [8.198548, 1.189458, 17.153913], [8.042357, 4.068862, 17.154943], [8.130358, 6.905731, 17.155405], [6.650149, 2.597915, 19.139728], [9.571279, -0.27096, 19.210138], [6.686728, 8.462918, 19.149111], [9.600811, 5.508705, 19.139265], [6.635424, -0.252923, 19.139755], [5.796937, 2.918851, 0.010571], [5.807419, 5.819818, 0.010355], [2.900185, 0.020306, 0.026208], [11.015715, 6.978409, 21.194002], [5.786455, 0.017884, 0.010787], [7.26575, 4.400801, 2.080482], [7.280475, 7.251638, 2.080455], [4.315089, 1.49001, 2.080945], [7.229172, -1.464203, 2.071099], [4.344621, 7.269675, 2.010072], [8.699752, 5.822036, 4.33945], [5.785541, 0.092984, 4.064805], [5.873543, 2.929853, 4.065267], [5.717351, 5.809258, 4.066297], [2.904389, -0.062017, 4.065145], [7.191525, 1.522574, 14.664679], [6.668389, 5.530965, 14.938984], [3.239153, 0.831963, 14.664339], [8.463981, 7.907839, 14.664801], [10.67379, 6.055243, 14.665831], [6.377034, 7.524982, 12.680479], [8.664645, 5.823712, 12.670633], [5.213421, 1.178276, 12.609606], [7.573531, -0.568559, 12.680016], [6.960504, 3.537782, 12.679989], [5.506684, -0.85444, 10.610105], [10.736279, 6.120961, 10.609889], [7.25486, 1.469817, 10.625742], [6.661039, 5.528898, 10.594468], [3.179621, 0.877754, 10.610321], [7.538866, -0.526267, 8.539731], [6.955395, 3.460933, 8.540221], [6.342368, 7.567275, 8.540194], [8.702478, 5.820439, 8.610604], [5.251254, 1.175003, 8.549577], [6.724375, 5.476141, 6.555531], [3.24211, 0.943472, 6.554379], [5.451919, -0.909124, 6.555409], [10.676747, 6.166752, 6.555871], [7.247511, 1.46775, 6.281226]]}}, {"cell": "Σ5(100) twist boundary with one Ir", "site": "in place of one Ag, 0.0 Å from site 4, 12 neighbours at 2.83–2.88 Å and the next at 4.07", "energy_from_the_grain_eV": -0.012, "k_mesh": [4, 4, 2], "energy_eV": -764732.4962907323, "stress_GPa": [[1.3472, -0.0254, -0.0243], [-0.0254, 1.3943, -0.0153], [-0.0243, -0.0153, 0.5054]], "total_site_moment_bohr_magnetons": 0.0, "start_made_by": "relaxation in the learned potential PET-OMat", "start_angstrom": {"symbols": ["Ag", "Ag", "Ag", "Ag", "Ag", "Ag", "Ag", "Ag", "Ag", "Ag", "Ag", "Ag", "Ag", "Ag", "Ag", "Ag", "Ag", "Ag", "Ag", "Ag", "Ag", "Ag", "Ag", "Ag", "Ag", "Ag", "Ag", "Ag", "Ag", "Ag", "Ag", "Ag", "Ag", "Ag", "Ag", "Ag", "Ag", "Ag", "Ag", "Ag", "Ag", "Ag", "Ag", "Ag", "Ag", "Ag", "Ag", "Ag", "Ag", "Ag", "Ag", "Ag", "Ag", "Ag", "Ag", "Ag", "Ag", "Ag", "Ag", "Ag", "Ag", "Ag", "Ag", "Ag", "Ag", "Ag", "Ag", "Ag", "Ag", "Ag", "Ag", "Ag", "Ag", "Ag", "Ag", "Ag", "Ag", "Ag", "Ag", "Ag", "Ag", "Ag", "Ag", "Ag", "Ag", "Ag", "Ag", "Ag", "Ag", "Ag", "Ag", "Ag", "Ag", "Ir", "Ag", "Ag", "Ag", "Ag", "Ag", "Ag"], "cell": [[8.707596, -2.902532, 0.0], [2.902532, 8.707596, 0.0], [2.322026, 1.161013, 21.199068]], "positions": [[11.02456, 4.085778, 16.881431], [5.208671, 4.168877, 17.150111], [5.299344, 7.007896, 17.151757], [2.242759, 1.180798, 17.155385], [11.034282, 1.115003, 17.156484], [12.460878, 5.512856, 19.144993], [6.669601, 5.546016, 19.215109], [9.591032, 2.668404, 19.155792], [3.798989, 2.619089, 19.142733], [3.736532, 5.563935, 19.143674], [-0.00615, 0.030144, 0.020872], [8.710782, 0.02673, 0.020564], [8.710161, 2.934782, 0.03673], [5.212882, 4.086421, 21.200459], [2.88785, 5.835505, 0.02102], [1.459801, 1.511136, 2.091558], [10.187736, 1.459887, 2.091137], [10.127554, 4.406884, 2.098389], [4.331505, 4.349168, 2.082241], [7.248297, 1.475194, 2.024943], [2.895847, 2.925227, 4.350177], [2.890965, 5.912008, 4.080175], [11.681731, 5.859914, 4.097572], [8.616606, 0.023025, 4.078971], [8.725912, 2.848867, 4.092644], [4.288316, 7.318259, 14.656781], [9.570663, -0.274703, 14.931497], [9.042029, 3.723478, 14.667809], [11.363641, 2.095112, 14.653509], [4.867084, 3.149934, 14.657614], [9.273761, 1.725387, 12.660393], [2.855255, 2.915143, 12.662453], [11.009963, 4.076135, 12.60527], [4.673955, 5.23633, 12.662193], [12.75797, 6.427467, 12.662689], [11.295748, 2.042024, 10.601549], [4.927789, 3.227355, 10.60365], [4.351144, 7.270455, 10.62286], [9.563572, -0.295398, 10.586969], [8.973079, 3.798879, 10.587759], [4.59375, 5.308954, 8.537818], [1.1925, 0.519339, 8.537731], [9.209828, 1.714493, 8.536577], [2.896061, 2.914305, 8.602979], [10.999905, 4.084532, 8.564344], [9.623067, -0.381477, 6.559056], [8.998793, 3.861397, 6.593108], [2.503281, 4.894483, 6.55888], [4.873013, 3.304019, 6.563041], [4.345228, 7.272684, 6.292241], [5.218654, 1.185533, 16.87675], [11.015861, 7.070394, 17.156296], [8.202201, 1.203971, 17.148815], [8.048004, 4.084668, 17.16175], [8.133529, 6.919135, 17.162223], [6.652617, 2.608678, 19.142969], [9.573011, -0.258495, 19.214186], [6.689126, 8.47546, 19.154815], [9.606168, 5.520765, 19.147544], [6.640352, -0.240669, 19.14428], [5.799843, 2.929246, 0.020246], [5.811313, 5.829637, 0.019891], [2.901812, 0.029964, 0.036064], [11.019529, 6.990373, 21.205911], [5.787356, 0.028253, 0.021558], [7.271581, 4.407523, 2.096961], [7.278905, 7.258951, 2.097927], [4.315239, 1.497787, 2.092472], [7.22739, -1.449398, 2.089808], [4.345871, 7.279922, 2.024391], [8.701026, 5.828947, 4.332944], [5.768873, 0.104695, 4.098919], [5.880117, 2.933713, 4.079026], [5.717747, 5.803939, 4.095031], [2.896448, -0.057526, 4.076164], [7.190538, 1.515787, 14.654678], [6.668422, 5.531657, 14.937332], [3.2341, 0.828791, 14.656896], [8.462533, 7.907621, 14.663713], [10.67608, 6.050564, 14.668334], [6.380995, 7.523741, 12.675149], [8.663451, 5.820757, 12.686483], [5.216141, 1.167399, 12.594788], [7.575323, -0.577643, 12.675578], [6.958375, 3.539498, 12.676831], [5.518113, -0.877088, 10.589302], [10.713638, 6.105467, 10.587312], [7.254991, 1.467083, 10.62293], [6.680855, 5.536432, 10.575352], [3.192776, 0.875763, 10.60214], [7.52553, -0.58667, 8.554575], [6.96653, 3.512801, 8.554659], [6.399054, 7.550397, 8.554737], [8.699788, 5.816543, 8.624372], [5.28525, 1.212245, 8.548133], [6.743149, 5.518337, 6.591325], [3.28828, 0.937716, 6.560439], [5.500241, -0.932956, 6.592678], [10.656029, 6.112325, 6.595848], [7.247801, 1.467838, 6.293312]]}, "relaxed_by_dft_angstrom": {"symbols": ["Ag", "Ag", "Ag", "Ag", "Ag", "Ag", "Ag", "Ag", "Ag", "Ag", "Ag", "Ag", "Ag", "Ag", "Ag", "Ag", "Ag", "Ag", "Ag", "Ag", "Ag", "Ag", "Ag", "Ag", "Ag", "Ag", "Ag", "Ag", "Ag", "Ag", "Ag", "Ag", "Ag", "Ag", "Ag", "Ag", "Ag", "Ag", "Ag", "Ag", "Ag", "Ag", "Ag", "Ag", "Ag", "Ag", "Ag", "Ag", "Ag", "Ag", "Ag", "Ag", "Ag", "Ag", "Ag", "Ag", "Ag", "Ag", "Ag", "Ag", "Ag", "Ag", "Ag", "Ag", "Ag", "Ag", "Ag", "Ag", "Ag", "Ag", "Ag", "Ag", "Ag", "Ag", "Ag", "Ag", "Ag", "Ag", "Ag", "Ag", "Ag", "Ag", "Ag", "Ag", "Ag", "Ag", "Ag", "Ag", "Ag", "Ag", "Ag", "Ag", "Ag", "Ir", "Ag", "Ag", "Ag", "Ag", "Ag", "Ag"], "cell": [[8.707596, -2.902532, 0.0], [2.902532, 8.707596, 0.0], [2.322026, 1.161013, 21.199068]], "positions": [[11.024101, 4.086545, 16.87875], [5.208335, 4.166066, 17.149234], [5.296551, 7.009412, 17.150709], [2.244321, 1.176999, 17.154827], [11.034382, 1.117743, 17.155792], [12.459421, 5.514356, 19.14783], [6.669171, 5.545538, 19.2159], [9.591037, 2.666067, 19.15881], [3.79587, 2.618336, 19.138025], [3.738295, 5.564012, 19.143393], [-0.006491, 0.029839, 0.018616], [8.711965, 0.024922, 0.018889], [8.710521, 2.933962, 0.033918], [5.210476, 4.086192, 21.198419], [2.887731, 5.836656, 0.02063], [1.460578, 1.507493, 2.086263], [10.185997, 1.459466, 2.087081], [10.12906, 4.405678, 2.095239], [4.33175, 4.349594, 2.075093], [7.249094, 1.474733, 2.020219], [2.897658, 2.924521, 4.349728], [2.892462, 5.907706, 4.077211], [11.67813, 5.857881, 4.094243], [8.618794, 0.021448, 4.075627], [8.726952, 2.852104, 4.091275], [4.289957, 7.320141, 14.660217], [9.571795, -0.272385, 14.940835], [9.039231, 3.726454, 14.673152], [11.363106, 2.0944, 14.657395], [4.867764, 3.15529, 14.662246], [9.27509, 1.726804, 12.666252], [2.855849, 2.914555, 12.666399], [11.009499, 4.079958, 12.606998], [4.671125, 5.239282, 12.665545], [12.755768, 6.427287, 12.667364], [11.294394, 2.044549, 10.606117], [4.929298, 3.230291, 10.607397], [4.35124, 7.272512, 10.621307], [9.560818, -0.298293, 10.593179], [8.971922, 3.79794, 10.594456], [4.595245, 5.304074, 8.537177], [1.191524, 0.525799, 8.537605], [9.216431, 1.713999, 8.538225], [2.89574, 2.913569, 8.60506], [11.002983, 4.087633, 8.568586], [9.620197, -0.375616, 6.553509], [9.008271, 3.857323, 6.587059], [2.511059, 4.89974, 6.557512], [4.880799, 3.298254, 6.560198], [4.347792, 7.271356, 6.289187], [5.218303, 1.185995, 16.871432], [11.015236, 7.068067, 17.159551], [8.201251, 1.206489, 17.146944], [8.052237, 4.084634, 17.163023], [8.134331, 6.923766, 17.162308], [6.651561, 2.610996, 19.1408], [9.572391, -0.259109, 19.217011], [6.688811, 8.47255, 19.155724], [9.603317, 5.521197, 19.149232], [6.642791, -0.239186, 19.143459], [5.799394, 2.927454, 0.018262], [5.811779, 5.828795, 0.018063], [2.901158, 0.029991, 0.028811], [11.017932, 6.990042, 21.208026], [5.78596, 0.029508, 0.02049], [7.27163, 4.4036, 2.092534], [7.275693, 7.258838, 2.093227], [4.315709, 1.496496, 2.087004], [7.227515, -1.448239, 2.084707], [4.346996, 7.280215, 2.019658], [8.702193, 5.827166, 4.326511], [5.769685, 0.098513, 4.09601], [5.878219, 2.931087, 4.074817], [5.722613, 5.801559, 4.090955], [2.898109, -0.056515, 4.074475], [7.193941, 1.516811, 14.657833], [6.667651, 5.533457, 14.946532], [3.230199, 0.834798, 14.661231], [8.460288, 7.909131, 14.669016], [10.676501, 6.057502, 14.675581], [6.38041, 7.524538, 12.68012], [8.662069, 5.819944, 12.696959], [5.215296, 1.168558, 12.597185], [7.571755, -0.575786, 12.678784], [6.957218, 3.538468, 12.679775], [5.516866, -0.877769, 10.594402], [10.71132, 6.107133, 10.592439], [7.254941, 1.467509, 10.622262], [6.679364, 5.536762, 10.583556], [3.194042, 0.870679, 10.604468], [7.524158, -0.583439, 8.555351], [6.970784, 3.511038, 8.556048], [6.395869, 7.546078, 8.555456], [8.697735, 5.815707, 8.624113], [5.280809, 1.212412, 8.549295], [6.741217, 5.509677, 6.581908], [3.285664, 0.931672, 6.557635], [5.494044, -0.932778, 6.586171], [10.659873, 6.117932, 6.589004], [7.248193, 1.465874, 6.290676]]}}, {"cell": "Σ5(100) twist boundary with one Ir", "site": "in place of one Ag, 0.0 Å from site 3, with like sites only 2.85 Å apart, 12 neighbours at 2.81–2.97 Å and the next at 4.08", "energy_from_the_grain_eV": -0.008, "k_mesh": [4, 4, 2], "energy_eV": -764732.4912033335, "stress_GPa": [[1.3407, -0.0236, -0.009], [-0.0236, 1.3897, -0.0532], [-0.009, -0.0532, 0.5535]], "total_site_moment_bohr_magnetons": 0.0, "start_made_by": "relaxation in the learned potential PET-OMat", "start_angstrom": {"symbols": ["Ag", "Ag", "Ag", "Ag", "Ag", "Ag", "Ag", "Ag", "Ag", "Ag", "Ag", "Ag", "Ag", "Ag", "Ag", "Ag", "Ag", "Ag", "Ag", "Ag", "Ag", "Ag", "Ag", "Ag", "Ag", "Ag", "Ag", "Ag", "Ag", "Ag", "Ag", "Ag", "Ag", "Ag", "Ag", "Ag", "Ag", "Ag", "Ag", "Ag", "Ag", "Ag", "Ag", "Ag", "Ag", "Ag", "Ag", "Ag", "Ag", "Ag", "Ag", "Ag", "Ag", "Ag", "Ag", "Ag", "Ag", "Ag", "Ag", "Ag", "Ag", "Ag", "Ag", "Ag", "Ag", "Ag", "Ag", "Ag", "Ag", "Ag", "Ag", "Ag", "Ag", "Ag", "Ag", "Ag", "Ag", "Ag", "Ag", "Ag", "Ag", "Ag", "Ag", "Ag", "Ag", "Ag", "Ag", "Ag", "Ag", "Ag", "Ir", "Ag", "Ag", "Ag", "Ag", "Ag", "Ag", "Ag", "Ag", "Ag"], "cell": [[8.707596, -2.902532, 0.0], [2.902532, 8.707596, 0.0], [2.322026, 1.161013, 21.199068]], "positions": [[11.020963, 4.06603, 16.876334], [5.218464, 4.124456, 17.163979], [5.294702, 6.957392, 17.153508], [2.235215, 1.13015, 17.149669], [11.045129, 1.070707, 17.138429], [12.458775, 5.466281, 19.14674], [6.675189, 5.502456, 19.214838], [9.595594, 2.624927, 19.148143], [3.796216, 2.573155, 19.142597], [3.735406, 5.517284, 19.142419], [-0.005654, -0.019138, 0.019353], [8.714577, -0.020347, 0.019658], [8.706017, 2.886028, 0.033379], [5.212287, 4.041744, 21.206072], [2.885921, 5.786851, 0.022249], [1.463716, 1.45848, 2.10202], [10.180997, 1.409763, 2.098923], [10.115204, 4.353048, 2.0907], [4.328457, 4.300964, 2.086266], [7.253462, 1.426182, 2.025484], [2.878357, 2.903084, 4.372651], [2.883348, 5.862894, 4.072995], [11.665986, 5.782947, 4.077648], [8.619793, -0.044474, 4.086288], [8.710303, 2.799293, 4.099804], [4.292545, 7.369969, 14.664729], [9.567788, -0.253631, 14.934513], [9.043165, 3.783122, 14.64559], [11.358288, 2.138916, 14.657012], [4.860358, 3.193449, 14.650855], [9.27596, 1.755085, 12.675537], [2.85123, 2.961303, 12.646137], [11.016645, 4.131034, 12.592616], [4.672666, 5.281994, 12.676169], [12.760431, 6.481241, 12.67312], [11.308065, 2.083764, 10.60456], [4.941192, 3.261864, 10.60865], [4.343793, 7.319393, 10.621216], [9.543304, -0.240339, 10.563618], [8.986918, 3.82238, 10.602017], [4.636692, 5.320968, 8.546301], [1.111923, 0.615643, 8.547307], [9.214368, 1.772248, 8.542311], [2.933036, 2.944029, 8.615592], [11.041945, 4.096626, 8.550443], [9.596782, -0.280083, 6.609401], [9.046422, 3.889534, 6.560006], [2.540564, 4.922604, 6.578608], [4.88832, 3.321438, 6.554717], [4.331549, 7.294634, 6.294939], [5.212362, 1.162282, 16.883462], [11.01813, 7.030537, 17.168977], [8.198078, 1.152688, 17.160965], [8.043644, 4.032153, 17.148071], [8.136387, 6.87696, 17.14605], [6.655463, 2.567485, 19.149392], [9.579944, -0.300471, 19.213947], [6.687527, 8.429232, 19.150558], [9.599407, 5.475166, 19.142621], [6.634195, -0.285502, 19.14717], [5.801053, 2.882481, 0.02189], [5.808489, 5.784217, 0.020319], [2.901111, -0.013564, 0.0356], [11.017068, 6.943347, 21.201504], [5.789582, -0.017261, 0.019762], [7.266936, 4.360625, 2.097144], [7.27715, 7.212889, 2.09475], [4.31342, 1.451761, 2.096409], [7.232189, -1.501635, 2.079479], [4.349801, 7.233794, 2.025324], [8.695231, 5.808083, 4.351974], [5.787721, 0.047244, 4.071078], [5.877974, 2.872784, 4.081595], [5.711999, 5.758531, 4.087393], [2.910597, -0.101612, 4.098035], [7.189985, 1.574191, 14.678487], [6.664333, 5.549748, 14.928287], [3.238578, 0.879897, 14.64851], [8.455936, 7.943167, 14.669071], [10.669652, 6.090024, 14.659323], [6.385386, 7.572946, 12.661538], [8.662875, 5.872294, 12.65958], [5.223949, 1.216366, 12.605837], [7.572535, -0.523858, 12.695811], [6.964855, 3.565422, 12.657336], [5.528567, -0.80107, 10.578848], [10.729893, 6.189592, 10.587713], [7.261025, 1.486533, 10.597465], [6.665032, 5.58284, 10.588017], [3.182877, 0.919849, 10.605634], [7.540521, -0.500608, 8.562231], [6.969305, 3.539122, 8.542762], [6.309782, 7.633677, 8.542264], [8.729646, 5.892148, 8.610844], [5.295172, 1.214175, 8.546193], [6.736197, 5.558478, 6.578519], [3.237058, 0.988832, 6.562232], [5.489139, -0.844368, 6.611268], [10.679205, 6.246537, 6.566788], [7.258759, 1.436518, 6.343364]]}, "relaxed_by_dft_angstrom": {"symbols": ["Ag", "Ag", "Ag", "Ag", "Ag", "Ag", "Ag", "Ag", "Ag", "Ag", "Ag", "Ag", "Ag", "Ag", "Ag", "Ag", "Ag", "Ag", "Ag", "Ag", "Ag", "Ag", "Ag", "Ag", "Ag", "Ag", "Ag", "Ag", "Ag", "Ag", "Ag", "Ag", "Ag", "Ag", "Ag", "Ag", "Ag", "Ag", "Ag", "Ag", "Ag", "Ag", "Ag", "Ag", "Ag", "Ag", "Ag", "Ag", "Ag", "Ag", "Ag", "Ag", "Ag", "Ag", "Ag", "Ag", "Ag", "Ag", "Ag", "Ag", "Ag", "Ag", "Ag", "Ag", "Ag", "Ag", "Ag", "Ag", "Ag", "Ag", "Ag", "Ag", "Ag", "Ag", "Ag", "Ag", "Ag", "Ag", "Ag", "Ag", "Ag", "Ag", "Ag", "Ag", "Ag", "Ag", "Ag", "Ag", "Ag", "Ag", "Ir", "Ag", "Ag", "Ag", "Ag", "Ag", "Ag", "Ag", "Ag", "Ag"], "cell": [[8.707596, -2.902532, 0.0], [2.902532, 8.707596, 0.0], [2.322026, 1.161013, 21.199068]], "positions": [[11.019199, 4.066866, 16.868587], [5.214673, 4.124811, 17.162974], [5.290308, 6.963209, 17.154117], [2.238172, 1.133359, 17.149806], [11.041722, 1.078644, 17.140573], [12.456309, 5.469479, 19.146041], [6.672291, 5.503555, 19.218818], [9.59266, 2.622844, 19.149866], [3.794635, 2.573304, 19.143328], [3.736824, 5.51904, 19.141238], [-0.006337, -0.019547, 0.019338], [8.7177, -0.021467, 0.01814], [8.706618, 2.885255, 0.028017], [5.209928, 4.041824, 21.210029], [2.883385, 5.787357, 0.022657], [1.464821, 1.454735, 2.10025], [10.180064, 1.410241, 2.098496], [10.116377, 4.354367, 2.087177], [4.329317, 4.302958, 2.081451], [7.255402, 1.427182, 2.019969], [2.885109, 2.900919, 4.372544], [2.886191, 5.861022, 4.069542], [11.662993, 5.786438, 4.077724], [8.625883, -0.039672, 4.082205], [8.712512, 2.808283, 4.096847], [4.296435, 7.368453, 14.669519], [9.566769, -0.251736, 14.943399], [9.040364, 3.783474, 14.648728], [11.358087, 2.135957, 14.660035], [4.861187, 3.197163, 14.654482], [9.275401, 1.756414, 12.67908], [2.853075, 2.959039, 12.64863], [11.018201, 4.131734, 12.595147], [4.671383, 5.284162, 12.678822], [12.758885, 6.479816, 12.675951], [11.305543, 2.080675, 10.60779], [4.941622, 3.259527, 10.61042], [4.343162, 7.321779, 10.622913], [9.543431, -0.241567, 10.571474], [8.987061, 3.821625, 10.60359], [4.635982, 5.317236, 8.54299], [1.115596, 0.6141, 8.549433], [9.216529, 1.772067, 8.542021], [2.929187, 2.944893, 8.615561], [11.044287, 4.091626, 8.5538], [9.593616, -0.28675, 6.599057], [9.048934, 3.885188, 6.558697], [2.538955, 4.916622, 6.570655], [4.894344, 3.312563, 6.551534], [4.32911, 7.291414, 6.286386], [5.210926, 1.167136, 16.878411], [11.015735, 7.029376, 17.168707], [8.191234, 1.155585, 17.162447], [8.044034, 4.033211, 17.148064], [8.133683, 6.883575, 17.150383], [6.651511, 2.570129, 19.151154], [9.578505, -0.299415, 19.216434], [6.685267, 8.429017, 19.154919], [9.597697, 5.47293, 19.138082], [6.636051, -0.284849, 19.148499], [5.798691, 2.881564, 0.020778], [5.809815, 5.782681, 0.018208], [2.902326, -0.015017, 0.035384], [11.014785, 6.944497, 21.199415], [5.788109, -0.014643, 0.018668], [7.26726, 4.358841, 2.086937], [7.27706, 7.214021, 2.092369], [4.31457, 1.451998, 2.096871], [7.233184, -1.498271, 2.072724], [4.349775, 7.234602, 2.019633], [8.697833, 5.808003, 4.352516], [5.791764, 0.04585, 4.070015], [5.878939, 2.876245, 4.077327], [5.71865, 5.758974, 4.08211], [2.911456, -0.099392, 4.095941], [7.192958, 1.573857, 14.683583], [6.66445, 5.549454, 14.938449], [3.235012, 0.881736, 14.649388], [8.454394, 7.939683, 14.675214], [10.671261, 6.090938, 14.665936], [6.385755, 7.573338, 12.667935], [8.66529, 5.871602, 12.662264], [5.225319, 1.215258, 12.606145], [7.572248, -0.52241, 12.705361], [6.962249, 3.565514, 12.662667], [5.528762, -0.800265, 10.584736], [10.728304, 6.191409, 10.591007], [7.262613, 1.48925, 10.599875], [6.666727, 5.582774, 10.59391], [3.183892, 0.917928, 10.6053], [7.540243, -0.500617, 8.562095], [6.968873, 3.541431, 8.543114], [6.311728, 7.624522, 8.541442], [8.727562, 5.891436, 8.612396], [5.291757, 1.213672, 8.546689], [6.737652, 5.555825, 6.570435], [3.236311, 0.981375, 6.561255], [5.489996, -0.844226, 6.604395], [10.682271, 6.235238, 6.567919], [7.259709, 1.446157, 6.33015]]}}, {"cell": "Σ5(100) twist boundary with one Ir", "site": "in place of one Ag, 0.1 Å from site 1, with like sites only 2.71 Å apart, 10 neighbours at 2.67–2.94 Å and the next at 3.86", "energy_from_the_grain_eV": 0.156, "k_mesh": [4, 4, 2], "energy_eV": -764732.3281085521, "stress_GPa": [[1.3234, -0.0453, -0.0889], [-0.0453, 1.3438, -0.0767], [-0.0889, -0.0767, 0.5366]], "total_site_moment_bohr_magnetons": 0.0, "start_made_by": "relaxation in the learned potential PET-OMat", "start_angstrom": {"symbols": ["Ag", "Ag", "Ag", "Ir", "Ag", "Ag", "Ag", "Ag", "Ag", "Ag", "Ag", "Ag", "Ag", "Ag", "Ag", "Ag", "Ag", "Ag", "Ag", "Ag", "Ag", "Ag", "Ag", "Ag", "Ag", "Ag", "Ag", "Ag", "Ag", "Ag", "Ag", "Ag", "Ag", "Ag", "Ag", "Ag", "Ag", "Ag", "Ag", "Ag", "Ag", "Ag", "Ag", "Ag", "Ag", "Ag", "Ag", "Ag", "Ag", "Ag", "Ag", "Ag", "Ag", "Ag", "Ag", "Ag", "Ag", "Ag", "Ag", "Ag", "Ag", "Ag", "Ag", "Ag", "Ag", "Ag", "Ag", "Ag", "Ag", "Ag", "Ag", "Ag", "Ag", "Ag", "Ag", "Ag", "Ag", "Ag", "Ag", "Ag", "Ag", "Ag", "Ag", "Ag", "Ag", "Ag", "Ag", "Ag", "Ag", "Ag", "Ag", "Ag", "Ag", "Ag", "Ag", "Ag", "Ag", "Ag", "Ag", "Ag"], "cell": [[8.707596, -2.902532, 0.0], [2.902532, 8.707596, 0.0], [2.322026, 1.161013, 21.199068]], "positions": [[11.043944, 4.056728, 16.886388], [5.247515, 4.27487, 17.129817], [5.413019, 7.175828, 17.078205], [2.310371, 1.265484, 17.259163], [11.073666, 1.112068, 17.153588], [12.542823, 5.548582, 19.116262], [6.710796, 5.60133, 19.184248], [9.63013, 2.68851, 19.142332], [3.836641, 2.660713, 19.118823], [3.786531, 5.617752, 19.11518], [0.041738, 0.062246, 0.01383], [8.756714, 0.06164, 0.006699], [8.765988, 2.965649, 0.008937], [5.251695, 4.121847, 21.169813], [2.938762, 5.868875, 0.007509], [1.505011, 1.536868, 2.074158], [10.231322, 1.489023, 2.07152], [10.170235, 4.4331, 2.08652], [4.372519, 4.378028, 2.064381], [7.284256, 1.509496, 2.000189], [2.916281, 2.935088, 4.335008], [2.92854, 5.925581, 4.070956], [11.723656, 5.882038, 4.086864], [8.662451, 0.055229, 4.050092], [8.753118, 2.874464, 4.059028], [4.210703, 7.265731, 14.663352], [9.622995, -0.353512, 15.026033], [8.992188, 3.683907, 14.669649], [11.302081, 2.06505, 14.650264], [4.798903, 3.112772, 14.708707], [9.230729, 1.667842, 12.694073], [2.813871, 2.862853, 12.696489], [10.960493, 4.055413, 12.621296], [4.62557, 5.190953, 12.693948], [12.715148, 6.403898, 12.711308], [11.265745, 2.010081, 10.630809], [4.882528, 3.180567, 10.622468], [4.302251, 7.240003, 10.63874], [9.517937, -0.314668, 10.608148], [8.934449, 3.744142, 10.624605], [4.589684, 5.246128, 8.544822], [1.103836, 0.526177, 8.552035], [9.205149, 1.726834, 8.551862], [2.852694, 2.893439, 8.616552], [11.012239, 4.041503, 8.56432], [9.585655, -0.366405, 6.55575], [8.996027, 3.820419, 6.577893], [2.500988, 4.874757, 6.543255], [4.833436, 3.226752, 6.560195], [4.330354, 7.255251, 6.288492], [5.1643, 1.198166, 16.896714], [11.145244, 7.047194, 17.166291], [8.209182, 1.226166, 17.145019], [8.0836, 4.109756, 17.170385], [8.256957, 6.918276, 17.150073], [6.680733, 2.646469, 19.123182], [9.616084, -0.227318, 19.211859], [6.74341, 8.525348, 19.13767], [9.666179, 5.536648, 19.147515], [6.69562, -0.218682, 19.125691], [5.837206, 2.962685, -0.004299], [5.853319, 5.867752, -0.007403], [2.949373, 0.068954, 0.01906], [11.069537, 7.013397, 21.19306], [5.832447, 0.058083, -0.002689], [7.309191, 4.433323, 2.068673], [7.327426, 7.290976, 2.067624], [4.362007, 1.533625, 2.07844], [7.273185, -1.425828, 2.07113], [4.386564, 7.312354, 2.009044], [8.722511, 5.836095, 4.338248], [5.827522, 0.121379, 4.065685], [5.916157, 2.976282, 4.081671], [5.76404, 5.854832, 4.050517], [2.950632, -0.030368, 4.057903], [7.145026, 1.471165, 14.674959], [6.654006, 5.514571, 14.931335], [3.163375, 0.739622, 14.784388], [8.398787, 7.884685, 14.645208], [10.587157, 6.030767, 14.710511], [6.316349, 7.50593, 12.687951], [8.61215, 5.788935, 12.678173], [5.142041, 1.147523, 12.635698], [7.536014, -0.606414, 12.703879], [6.903599, 3.493442, 12.701201], [5.460852, -0.883097, 10.623596], [10.688596, 6.090538, 10.624363], [7.204436, 1.431395, 10.641598], [6.611358, 5.494853, 10.608788], [3.128187, 0.844915, 10.619557], [7.493772, -0.557772, 8.541271], [6.908441, 3.428927, 8.556294], [6.302273, 7.534576, 8.549798], [8.65729, 5.79621, 8.621472], [5.208454, 1.140804, 8.557], [6.683741, 5.440329, 6.560251], [3.193317, 0.919573, 6.572597], [5.405308, -0.931047, 6.540218], [10.637222, 6.123853, 6.564759], [7.230529, 1.451249, 6.287015]]}, "relaxed_by_dft_angstrom": {"symbols": ["Ag", "Ag", "Ag", "Ir", "Ag", "Ag", "Ag", "Ag", "Ag", "Ag", "Ag", "Ag", "Ag", "Ag", "Ag", "Ag", "Ag", "Ag", "Ag", "Ag", "Ag", "Ag", "Ag", "Ag", "Ag", "Ag", "Ag", "Ag", "Ag", "Ag", "Ag", "Ag", "Ag", "Ag", "Ag", "Ag", "Ag", "Ag", "Ag", "Ag", "Ag", "Ag", "Ag", "Ag", "Ag", "Ag", "Ag", "Ag", "Ag", "Ag", "Ag", "Ag", "Ag", "Ag", "Ag", "Ag", "Ag", "Ag", "Ag", "Ag", "Ag", "Ag", "Ag", "Ag", "Ag", "Ag", "Ag", "Ag", "Ag", "Ag", "Ag", "Ag", "Ag", "Ag", "Ag", "Ag", "Ag", "Ag", "Ag", "Ag", "Ag", "Ag", "Ag", "Ag", "Ag", "Ag", "Ag", "Ag", "Ag", "Ag", "Ag", "Ag", "Ag", "Ag", "Ag", "Ag", "Ag", "Ag", "Ag", "Ag"], "cell": [[8.707596, -2.902532, 0.0], [2.902532, 8.707596, 0.0], [2.322026, 1.161013, 21.199068]], "positions": [[11.03903, 4.05639, 16.880393], [5.247691, 4.264088, 17.128745], [5.391459, 7.159072, 17.089216], [2.309211, 1.256939, 17.244574], [11.076207, 1.113352, 17.153384], [12.537399, 5.552455, 19.125253], [6.707396, 5.602667, 19.190384], [9.632344, 2.687777, 19.14764], [3.834303, 2.656464, 19.122769], [3.786403, 5.614785, 19.117848], [0.042413, 0.061581, 0.025782], [8.758356, 0.058082, 0.010763], [8.765506, 2.966577, 0.012428], [5.250703, 4.120942, 21.177467], [2.9363, 5.871301, 0.010627], [1.509364, 1.53403, 2.079558], [10.228518, 1.488277, 2.073112], [10.169067, 4.433325, 2.091825], [4.373009, 4.377684, 2.067282], [7.284773, 1.510926, 2.003202], [2.915971, 2.935543, 4.341796], [2.928363, 5.918997, 4.071815], [11.720575, 5.880977, 4.085805], [8.6661, 0.054375, 4.052083], [8.754177, 2.877675, 4.063218], [4.217405, 7.267209, 14.663895], [9.615514, -0.344889, 15.01687], [8.988419, 3.685535, 14.669303], [11.300613, 2.061839, 14.650226], [4.809653, 3.121783, 14.699621], [9.231462, 1.666824, 12.69147], [2.814416, 2.863023, 12.690615], [10.962467, 4.054135, 12.619072], [4.622394, 5.196798, 12.68893], [12.714381, 6.401408, 12.709053], [11.263234, 2.009388, 10.6273], [4.880563, 3.184599, 10.619034], [4.303128, 7.240636, 10.633754], [9.516436, -0.317905, 10.605871], [8.934209, 3.740683, 10.624586], [4.58984, 5.245587, 8.54256], [1.103635, 0.524993, 8.548041], [9.205028, 1.722826, 8.552], [2.851728, 2.894555, 8.615375], [11.009146, 4.040203, 8.568158], [9.582937, -0.36669, 6.552991], [8.996374, 3.815569, 6.578333], [2.503287, 4.877053, 6.54289], [4.838282, 3.224753, 6.559481], [4.331305, 7.254671, 6.281324], [5.178053, 1.204583, 16.891452], [11.136228, 7.057068, 17.162199], [8.210664, 1.237685, 17.143947], [8.086524, 4.116298, 17.170003], [8.247101, 6.930385, 17.152424], [6.679332, 2.647636, 19.126398], [9.61729, -0.228239, 19.217228], [6.741972, 8.524242, 19.141533], [9.666333, 5.541079, 19.147502], [6.697116, -0.21611, 19.127325], [5.836614, 2.963278, 0.000779], [5.853241, 5.865572, -0.001783], [2.949652, 0.066152, 0.021593], [11.068697, 7.015206, 21.197451], [5.832815, 0.061077, 0.001803], [7.309363, 4.430555, 2.072642], [7.325708, 7.28981, 2.069802], [4.362772, 1.533575, 2.08443], [7.274007, -1.423596, 2.072616], [4.387804, 7.311062, 2.011997], [8.720615, 5.834373, 4.347516], [5.828765, 0.113753, 4.065828], [5.913039, 2.973706, 4.083517], [5.767499, 5.851531, 4.052642], [2.95438, -0.030478, 4.062709], [7.15211, 1.465179, 14.672653], [6.652092, 5.517145, 14.932879], [3.16971, 0.753211, 14.766977], [8.397559, 7.881441, 14.644108], [10.593038, 6.033107, 14.709187], [6.317227, 7.506918, 12.684961], [8.614561, 5.788627, 12.674476], [5.144267, 1.149092, 12.628076], [7.533595, -0.605596, 12.697335], [6.902904, 3.492394, 12.696252], [5.461482, -0.882381, 10.619295], [10.688784, 6.089444, 10.624025], [7.203697, 1.433279, 10.635067], [6.613138, 5.495271, 10.607904], [3.12754, 0.843885, 10.613283], [7.492709, -0.560873, 8.5393], [6.909946, 3.431512, 8.555518], [6.304187, 7.531705, 8.547627], [8.657905, 5.795892, 8.624468], [5.206904, 1.142644, 8.556883], [6.682334, 5.441921, 6.558582], [3.193992, 0.917173, 6.570867], [5.409053, -0.927903, 6.540298], [10.64175, 6.11887, 6.563372], [7.231517, 1.450992, 6.282853]]}}, {"cell": "Σ5(100) twist boundary with one Ir", "site": "interstitial, with the grains slid, 11 neighbours at 2.62–3.21 Å and the next at 3.95", "energy_from_the_grain_eV": 0.582, "k_mesh": [4, 4, 2], "energy_eV": -772335.8224845674, "stress_GPa": [[-0.2107, -0.049, -0.1662], [-0.049, 0.1103, -0.0772], [-0.1662, -0.0772, -0.2955]], "total_site_moment_bohr_magnetons": 0.0, "start_made_by": "relaxation in the learned potential PET-OMat", "start_angstrom": {"symbols": ["Ag", "Ag", "Ag", "Ag", "Ag", "Ag", "Ag", "Ag", "Ag", "Ag", "Ag", "Ag", "Ag", "Ag", "Ag", "Ag", "Ag", "Ag", "Ag", "Ag", "Ag", "Ag", "Ag", "Ag", "Ag", "Ag", "Ag", "Ag", "Ag", "Ag", "Ag", "Ag", "Ag", "Ag", "Ag", "Ag", "Ag", "Ag", "Ag", "Ag", "Ag", "Ag", "Ag", "Ag", "Ag", "Ag", "Ag", "Ag", "Ag", "Ag", "Ag", "Ag", "Ag", "Ag", "Ag", "Ag", "Ag", "Ag", "Ag", "Ag", "Ag", "Ag", "Ag", "Ag", "Ag", "Ag", "Ag", "Ag", "Ag", "Ag", "Ag", "Ag", "Ag", "Ag", "Ag", "Ag", "Ag", "Ag", "Ag", "Ag", "Ag", "Ag", "Ag", "Ag", "Ag", "Ag", "Ag", "Ag", "Ag", "Ag", "Ag", "Ag", "Ag", "Ag", "Ag", "Ag", "Ag", "Ag", "Ag", "Ag", "Ir"], "cell": [[8.707596, -2.902532, 0.0], [2.902532, 8.707596, 0.0], [2.322026, 1.161013, 21.199068]], "positions": [[10.475718, 3.828514, 17.112273], [4.719921, 4.179486, 17.179111], [4.459865, 6.927213, 17.297503], [2.207124, 1.146054, 17.036167], [10.66376, 1.039939, 17.20356], [12.120041, 5.367065, 19.463391], [6.544202, 5.567611, 18.81292], [9.12612, 2.457547, 19.193144], [3.473038, 2.494085, 19.193518], [3.315917, 5.38663, 19.299392], [-0.309541, -0.117799, 0.130037], [8.338779, -0.147276, 0.088519], [8.291463, 2.731294, 0.135087], [4.868698, 3.92781, 21.214244], [2.587662, 5.603524, 0.067592], [1.081571, 1.345884, 2.14852], [9.783156, 1.262132, 2.122005], [9.751369, 4.231843, 2.031985], [3.991821, 4.207165, 2.114592], [6.878482, 1.282728, 2.08696], [2.612245, 2.809771, 4.209059], [2.442491, 5.706125, 4.041094], [11.268804, 5.577761, 4.046115], [8.232143, -0.207382, 4.297466], [8.317062, 2.786736, 4.067369], [4.716376, 7.5543, 14.675494], [9.822412, -0.150078, 14.81995], [9.282022, 3.958645, 14.621353], [11.715599, 2.289389, 14.877361], [5.273302, 3.343718, 14.628317], [9.665632, 1.920311, 12.688331], [3.207049, 3.123684, 12.694806], [11.373251, 4.240832, 12.659836], [4.930599, 5.428105, 12.645677], [13.092223, 6.616194, 12.643453], [11.64301, 2.23199, 10.59003], [5.261021, 3.401076, 10.592696], [4.687611, 7.474553, 10.612712], [9.924131, -0.07658, 10.597095], [9.345263, 3.97264, 10.626139], [4.98706, 5.468591, 8.599182], [1.536918, 0.771539, 8.53552], [9.612974, 1.986639, 8.517845], [3.237535, 3.07042, 8.570283], [11.359747, 4.272073, 8.547328], [9.900418, -0.062291, 6.564195], [9.44412, 4.014417, 6.345338], [2.995472, 5.05755, 6.577949], [5.296546, 3.492036, 6.610772], [4.604476, 7.428947, 6.457057], [5.2191, 1.446291, 16.83644], [11.146866, 6.719677, 17.311369], [7.917585, 0.745946, 17.14111], [7.438985, 3.499473, 16.79846], [8.710665, 5.935109, 16.644726], [6.309797, 2.507259, 19.177207], [9.299956, -0.42679, 19.303268], [6.220021, 8.354943, 19.193823], [9.308501, 5.306389, 19.266848], [6.065969, -0.596644, 18.789429], [5.393506, 2.801155, 0.0136], [5.43275, 5.670125, -0.031136], [2.566063, -0.171045, -0.002041], [10.602006, 6.902563, 21.247381], [5.396434, -0.137176, 0.013454], [6.844402, 4.259857, 2.11466], [6.859839, 7.086147, 2.120654], [3.946682, 1.318089, 2.036713], [6.867948, -1.57685, 2.106126], [4.035007, 7.078317, 2.073829], [8.406175, 5.709333, 4.194482], [5.334542, -0.10401, 4.06165], [5.466642, 2.676018, 4.070931], [5.335788, 5.594427, 4.30801], [2.512407, -0.121612, 4.097756], [7.582323, 1.687847, 14.592284], [6.844224, 5.683823, 14.704665], [3.557983, 1.065518, 14.614471], [8.870889, 8.086114, 14.761636], [11.036069, 6.209566, 14.648059], [6.737494, 7.729105, 12.646618], [9.018456, 6.029619, 12.645494], [5.560255, 1.342737, 12.594348], [7.892778, -0.383172, 12.645086], [7.28327, 3.713548, 12.605851], [5.849984, -0.670766, 10.582677], [11.081698, 6.296777, 10.600439], [7.610423, 1.666919, 10.608613], [7.006738, 5.729546, 10.593199], [3.523104, 1.074028, 10.617832], [7.899652, -0.341604, 8.599934], [7.347398, 3.678398, 8.543711], [6.709605, 7.791324, 8.523586], [9.049263, 5.971091, 8.575542], [5.561216, 1.37267, 8.552366], [7.00882, 5.746156, 6.569039], [3.643421, 1.115187, 6.35941], [5.906495, -0.74086, 6.59393], [11.098236, 6.386585, 6.5946], [7.510506, 1.635834, 6.446743], [6.85297, 7.782465, 16.576425]]}, "relaxed_by_dft_angstrom": {"symbols": ["Ag", "Ag", "Ag", "Ag", "Ag", "Ag", "Ag", "Ag", "Ag", "Ag", "Ag", "Ag", "Ag", "Ag", "Ag", "Ag", "Ag", "Ag", "Ag", "Ag", "Ag", "Ag", "Ag", "Ag", "Ag", "Ag", "Ag", "Ag", "Ag", "Ag", "Ag", "Ag", "Ag", "Ag", "Ag", "Ag", "Ag", "Ag", "Ag", "Ag", "Ag", "Ag", "Ag", "Ag", "Ag", "Ag", "Ag", "Ag", "Ag", "Ag", "Ag", "Ag", "Ag", "Ag", "Ag", "Ag", "Ag", "Ag", "Ag", "Ag", "Ag", "Ag", "Ag", "Ag", "Ag", "Ag", "Ag", "Ag", "Ag", "Ag", "Ag", "Ag", "Ag", "Ag", "Ag", "Ag", "Ag", "Ag", "Ag", "Ag", "Ag", "Ag", "Ag", "Ag", "Ag", "Ag", "Ag", "Ag", "Ag", "Ag", "Ag", "Ag", "Ag", "Ag", "Ag", "Ag", "Ag", "Ag", "Ag", "Ag", "Ir"], "cell": [[8.707596, -2.902532, 0.0], [2.902532, 8.707596, 0.0], [2.322026, 1.161013, 21.199068]], "positions": [[10.464721, 3.833641, 17.109859], [4.7196, 4.176503, 17.17178], [4.44678, 6.925193, 17.291005], [2.202414, 1.162837, 17.039481], [10.667253, 1.049012, 17.202804], [12.119614, 5.363938, 19.46646], [6.511801, 5.542004, 18.850517], [9.137303, 2.454812, 19.202462], [3.471402, 2.49706, 19.200139], [3.331887, 5.385879, 19.307582], [-0.307864, -0.114496, 0.131278], [8.341013, -0.147942, 0.092931], [8.289276, 2.729861, 0.137293], [4.875547, 3.933026, 21.21932], [2.584727, 5.607278, 0.077872], [1.086287, 1.349192, 2.150649], [9.779177, 1.266349, 2.126317], [9.749871, 4.235794, 2.033127], [3.990813, 4.2078, 2.11884], [6.873043, 1.277092, 2.087349], [2.608529, 2.815315, 4.211636], [2.442258, 5.710718, 4.044064], [11.268582, 5.585094, 4.043777], [8.234983, -0.204304, 4.300225], [8.313805, 2.784631, 4.065643], [4.714897, 7.547225, 14.668174], [9.827022, -0.140185, 14.817602], [9.2816, 3.962346, 14.6206], [11.715139, 2.286266, 14.873792], [5.274773, 3.347315, 14.621302], [9.660098, 1.922319, 12.683098], [3.204949, 3.124476, 12.688379], [11.374394, 4.241669, 12.656471], [4.932125, 5.428973, 12.63579], [13.097157, 6.614167, 12.641488], [11.639402, 2.231203, 10.585113], [5.261053, 3.399904, 10.59003], [4.685717, 7.473594, 10.604107], [9.925395, -0.076259, 10.590645], [9.345618, 3.968254, 10.619677], [4.984859, 5.465387, 8.596873], [1.535468, 0.773574, 8.531861], [9.612646, 1.982305, 8.513859], [3.242413, 3.070316, 8.566345], [11.360119, 4.270045, 8.542428], [9.903272, -0.065074, 6.562049], [9.443623, 4.01047, 6.339848], [2.99664, 5.056311, 6.572426], [5.30182, 3.489052, 6.60523], [4.611572, 7.430876, 6.456581], [5.227403, 1.446084, 16.83319], [11.143501, 6.714853, 17.311452], [7.926585, 0.743506, 17.139293], [7.441965, 3.50149, 16.802376], [8.701569, 5.945993, 16.649641], [6.312416, 2.502753, 19.184331], [9.291579, -0.431404, 19.310182], [6.224682, 8.349128, 19.201925], [9.296095, 5.313342, 19.267021], [6.097541, -0.567053, 18.839338], [5.395726, 2.797164, 0.016043], [5.429731, 5.667582, -0.02301], [2.562375, -0.169831, 0.004006], [10.600196, 6.896565, 21.25318], [5.391048, -0.147093, 0.014491], [6.842773, 4.255063, 2.120207], [6.858552, 7.083001, 2.125341], [3.947404, 1.316529, 2.038147], [6.870185, -1.576819, 2.109163], [4.032325, 7.079933, 2.076771], [8.403086, 5.709306, 4.198018], [5.334141, -0.108217, 4.066078], [5.461682, 2.67513, 4.070619], [5.337851, 5.591839, 4.315359], [2.511749, -0.122777, 4.098385], [7.580691, 1.685372, 14.594049], [6.849186, 5.685054, 14.692514], [3.555617, 1.072125, 14.611436], [8.859324, 8.079715, 14.738094], [11.043625, 6.218409, 14.648502], [6.733436, 7.73186, 12.632342], [9.022119, 6.024566, 12.638454], [5.561186, 1.342277, 12.591351], [7.894733, -0.38483, 12.637898], [7.284995, 3.712882, 12.599384], [5.851297, -0.673465, 10.581155], [11.085763, 6.295079, 10.598666], [7.610433, 1.663902, 10.603435], [7.008043, 5.72937, 10.587958], [3.523412, 1.075379, 10.612094], [7.898101, -0.344458, 8.597776], [7.346069, 3.679371, 8.544685], [6.710904, 7.789819, 8.52293], [9.055939, 5.968499, 8.575374], [5.562424, 1.371415, 8.549676], [7.015512, 5.744796, 6.571769], [3.643293, 1.114684, 6.353623], [5.907003, -0.739642, 6.593318], [11.099648, 6.382269, 6.587999], [7.515663, 1.638988, 6.444429], [6.842416, 7.788285, 16.579013]]}}], "run_times": ["r²SCAN equation of state in the DFT code (1 atoms): 14 s on 16 vCPUs (Intel Xeon).", "vibrations with the learned potential PET-OMat (108 atoms): 63 s on 16 vCPUs (Intel Xeon).", "search for sites, and vibrations, with the learned potential PET-OMat, 4 runs (88 to 108 atoms): 82 to 330 s each on 16 vCPUs (AMD EPYC, Intel Xeon).", "r²SCAN relaxation, 15 runs (88 to 108 atoms): 119 to 1,174 s each on 16 vCPUs (AMD EPYC, Intel Xeon).", "search for the boundary's structure with the learned potential PET-OMat, 3 runs (88 to 100 atoms): 48 to 56 s each on 16 vCPUs (Intel Xeon)."]}